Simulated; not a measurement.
{"material": "W in Rh at 600 K", "family": "solutes at the grain boundaries of liners, plugs and other chip metals", "design": {"metal": "Rh", "solute": "W", "kelvin": 600}, "subject": "A solute's segregation to high-angle grain boundaries of a metal", "method": "The DFT code: r²SCAN with PAW at 420 eV and Gaussian smearing of 0.2 eV, extrapolated to none, with spin where the host is Co, and a starting spin on solutes that may keep one. One solute lies in a crystal of 96 to 128 atoms, or at one of three high-angle boundaries in a periodic bicrystal of 80 to 112. The learned potential PET-OMat (or PET-MAD, for Ti, and for O and F in Co, Mo and W) picks up to four sites at each, and DFT relaxes them. The boundaries' widths, the harmonic vibrations and the thermal expansion come from such a potential. White and Coghlan's isotherm combines the sites. Each energy is corrected, from DFT's stress, for the strain that the cell would release if the grain could swell or the boundary widen. The boundary's stiffness is the potential's.", "check_against_measurements": {"summary": "No usable free energy of one solute was found measured in any of these metals, so the checks are on others. On fourteen pairs in Cu, Ni, Al, Pt and Nb, the change between two solutes was 0.28 eV off, against 0.46 for predicting no change, and on ten in Fe it was 0.55 against 0.35, mostly since P and S were 1.1 and 0.7 eV too strong, with nearly every large change in the right direction. The measured values were about 0.6 of ours, so the error grows with the strength. Four pairs in hcp metals were checked, which is too few for a verdict. Ca and Y in Mg (−0.37 and −0.25 eV) were near the −0.32 and −0.27 that we derived from single boundaries' profiles (Mouhib 2024, whose own value from the peak is about −0.16, and Robson 2016). Co and Cr in Zr were too strong by 1.2 and 0.5 eV, against tracer diffusion's −0.07 and 0 (Corvalán Moya 2007), and the cause is unchecked. In an as-grown Ru film, which needn't be at equilibrium, one impurity that segregates in our calculation wasn't enriched at the boundaries (Wang and co-workers). Nothing checks the deepest site or the added volume, and the clean boundaries' energies, which the reports print, failed a check against hot metals, by threefold in W and Mo.", "properties": {"free energy of segregation to the boundaries": {"bar": "unchecked", "least_change_taken_as_resolved": "0.7 eV"}}, "failed": {"a clean boundary's energy": "an error in a change of 0.60 in the logarithm, against a bar of 0.30 and 0.50 for predicting no change"}}, "limits": "Three ordered boundaries stand for a polycrystal's. The sites fill independently, so solutes neither attract nor repel one another, beyond their own images 5 to 10 Å away. Whether the solute would dissolve or precipitate isn't tested. A site is set aside if the boundary rebuilds around it and stays so without the solute. In the small cell one grain can slide about 1 Å towards a solute. Such sites are kept, and their number is rough. A solute with no preference comes out near −0.05 eV, since the sites that are counted can make several monolayers. The boundaries in Ti, hcp Co and Au include twins or other boundaries of low energy, since some that are more general rebuild in the potential. r²SCAN in the DFT code gives hcp Co a fault of −75 mJ/m², against a measured 27 (Korner 1983), and magnetises Pd, which is held nonmagnetic here. The causes are unchecked. A solute with spin starts from one state in each cell, and no lower one is sought. In test cells of non-magnetic metals, of which only Cu's had a grain boundary, other starts lowered none by more than 0.13 eV, except Co in Au (0.7 eV). At the twist boundaries of Ti and hcp Co, the k-mesh lacks some of the cell's symmetry along its long axis, which the DFT code may warn of. The effect wasn't measured.", "values": [{"property": "volume that one dissolved atom adds", "value": 1.832, "unit": "Å³"}, {"property": "free energy of segregation to the boundaries", "value": -0.17, "unit": "eV"}, {"property": "segregation energy at the deepest site that was calculated", "value": -0.182, "unit": "eV"}], "free_energy_of_segregation_eV_by_kelvin": {"400": -0.167, "500": -0.168, "600": -0.17, "700": -0.175, "800": -0.18, "900": -0.187}, "report": "Rh is fcc here, with a = 3.800 Å and a bulk modulus of 282 GPa.\nIn the grain, W (in place of one Rh, 12 neighbours at 2.67 Å and the next at 3.80) changes the volume by +1.83 Å³, or +13% of one Rh atom's. The learned potential PET-OMat relaxed that cell, and r²SCAN relaxed it further.\nThe energy to move one W from the grain to each site, without vibrations, so that a negative one attracts it. The learned potential PET-OMat picked and first relaxed these sites, and r²SCAN in the DFT code relaxed them further wherever its forces asked for that. A site's number names a place in that clean boundary, and is the same for every solute in this metal. Its count can take in other sites that are nearly alike.\n  Σ5(210) tilt, clean 1.48 J/m² at 0 K:\n    -0.10 eV, counted as 12.4 sites/nm² (in place of one Rh, 0.1 Å from site 4, 12 neighbours at 2.56–2.76 Å and the next at 3.67)\n    -0.07 eV, counted as 6.2 sites/nm² (in place of one Rh, 0.0 Å from site 1, with like sites only 2.37 Å apart, 10 neighbours at 2.36–2.81 Å and the next at 3.65)\n    -0.00 eV, counted as 6.2 sites/nm² (in place of one Rh, 0.0 Å from site 1, with like sites only 2.37 Å apart, 10 neighbours at 2.36–2.82 Å and the next at 3.63)\n  Σ9(221) tilt, clean 1.19 J/m² at 0 K:\n    -0.15 eV, counted as 9.2 sites/nm² (in place of one Rh, 0.0 Å from site 6, with like sites only 2.68 Å apart, 12 neighbours at 2.65–2.71 Å and the next at 3.78)\n    +0.04 eV, counted as 9.2 sites/nm² (in place of one Rh, 0.0 Å from site 5, with like sites only 2.69 Å apart, 12 neighbours at 2.62–2.70 Å and the next at 3.75)\n    +0.11 eV, counted as 9.2 sites/nm² (in place of one Rh, 0.0 Å from site 4, with like sites only 2.69 Å apart, 11 neighbours at 2.62–2.70 Å and the next at 3.72)\n  Σ5(100) twist, clean 1.22 J/m² at 0 K:\n    -0.18 eV, counted as 22.2 sites/nm² (in place of one Rh, 0.1 Å from site 3, with like sites only 2.67 Å apart, 12 neighbours at 2.61–2.73 Å and the next at 3.76)\n    +0.10 eV, counted as 22.2 sites/nm² (in place of one Rh, 0.0 Å from site 1, with like sites only 2.46 Å apart, 10 neighbours at 2.44–2.76 Å and the next at 3.47)\n    +0.21 eV, counted as 2.8 sites/nm² (in place of one Rh, 0.0 Å from site 4, 12 neighbours at 2.66–2.67 Å and the next at 3.78)\nTo the three boundaries together, at 600 K and a quarter of a monolayer, the free energy of segregation is -0.17 eV. It would be -0.16 without the vibrations and thermal expansion, which are the learned potential's, on the structures that it relaxed.", "cells": [{"cell": "clean grain", "k_mesh": [6, 6, 6], "energy_eV": -692849.3279165209, "stress_GPa": [[-0.2297, 0.0, -0.0], [0.0, -0.2297, 0.0], [-0.0, 0.0, -0.2297]], "total_site_moment_bohr_magnetons": 0.0, "start_made_by": "the ideal lattice", "start_angstrom": {"symbols": ["Rh", "Rh", "Rh", "Rh", "Rh", "Rh", "Rh", "Rh", "Rh", "Rh", "Rh", "Rh", "Rh", "Rh", "Rh", "Rh", "Rh", "Rh", "Rh", "Rh", "Rh", "Rh", "Rh", "Rh", "Rh", "Rh", "Rh", "Rh", "Rh", "Rh", "Rh", "Rh", "Rh", "Rh", "Rh", "Rh", "Rh", "Rh", "Rh", "Rh", "Rh", "Rh", "Rh", "Rh", "Rh", "Rh", "Rh", "Rh", "Rh", "Rh", "Rh", "Rh", "Rh", "Rh", "Rh", "Rh", "Rh", "Rh", "Rh", "Rh", "Rh", "Rh", "Rh", "Rh", "Rh", "Rh", "Rh", "Rh", "Rh", "Rh", "Rh", "Rh", "Rh", "Rh", "Rh", "Rh", "Rh", "Rh", "Rh", "Rh", "Rh", "Rh", "Rh", "Rh", "Rh", "Rh", "Rh", "Rh", "Rh", "Rh", "Rh", "Rh", "Rh", "Rh", "Rh", "Rh", "Rh", "Rh", "Rh", "Rh", "Rh", "Rh", "Rh", "Rh", "Rh", "Rh", "Rh", "Rh"], "cell": [[11.3991, 0.0, 0.0], [0.0, 11.3991, 0.0], [0.0, 0.0, 11.3991]], "positions": [[0.0, 0.0, 0.0], [0.0, 1.89985, 1.89985], [1.89985, 0.0, 1.89985], [1.89985, 1.89985, 0.0], [0.0, 0.0, 3.7997], [0.0, 1.89985, 5.69955], [1.89985, 0.0, 5.69955], [1.89985, 1.89985, 3.7997], [0.0, 0.0, 7.5994], [0.0, 1.89985, 9.49925], [1.89985, 0.0, 9.49925], [1.89985, 1.89985, 7.5994], [0.0, 3.7997, 0.0], [0.0, 5.69955, 1.89985], [1.89985, 3.7997, 1.89985], [1.89985, 5.69955, 0.0], [0.0, 3.7997, 3.7997], [0.0, 5.69955, 5.69955], [1.89985, 3.7997, 5.69955], [1.89985, 5.69955, 3.7997], [0.0, 3.7997, 7.5994], [0.0, 5.69955, 9.49925], [1.89985, 3.7997, 9.49925], [1.89985, 5.69955, 7.5994], [0.0, 7.5994, 0.0], [0.0, 9.49925, 1.89985], [1.89985, 7.5994, 1.89985], [1.89985, 9.49925, 0.0], [0.0, 7.5994, 3.7997], [0.0, 9.49925, 5.69955], [1.89985, 7.5994, 5.69955], [1.89985, 9.49925, 3.7997], [0.0, 7.5994, 7.5994], [0.0, 9.49925, 9.49925], [1.89985, 7.5994, 9.49925], [1.89985, 9.49925, 7.5994], [3.7997, 0.0, 0.0], [3.7997, 1.89985, 1.89985], [5.69955, 0.0, 1.89985], [5.69955, 1.89985, 0.0], [3.7997, 0.0, 3.7997], [3.7997, 1.89985, 5.69955], [5.69955, 0.0, 5.69955], [5.69955, 1.89985, 3.7997], [3.7997, 0.0, 7.5994], [3.7997, 1.89985, 9.49925], [5.69955, 0.0, 9.49925], [5.69955, 1.89985, 7.5994], [3.7997, 3.7997, 0.0], [3.7997, 5.69955, 1.89985], [5.69955, 3.7997, 1.89985], [5.69955, 5.69955, 0.0], [3.7997, 3.7997, 3.7997], [3.7997, 5.69955, 5.69955], [5.69955, 3.7997, 5.69955], [5.69955, 5.69955, 3.7997], [3.7997, 3.7997, 7.5994], [3.7997, 5.69955, 9.49925], [5.69955, 3.7997, 9.49925], [5.69955, 5.69955, 7.5994], [3.7997, 7.5994, 0.0], [3.7997, 9.49925, 1.89985], [5.69955, 7.5994, 1.89985], [5.69955, 9.49925, 0.0], [3.7997, 7.5994, 3.7997], [3.7997, 9.49925, 5.69955], [5.69955, 7.5994, 5.69955], [5.69955, 9.49925, 3.7997], [3.7997, 7.5994, 7.5994], [3.7997, 9.49925, 9.49925], [5.69955, 7.5994, 9.49925], [5.69955, 9.49925, 7.5994], [7.5994, 0.0, 0.0], [7.5994, 1.89985, 1.89985], [9.49925, 0.0, 1.89985], [9.49925, 1.89985, 0.0], [7.5994, 0.0, 3.7997], [7.5994, 1.89985, 5.69955], [9.49925, 0.0, 5.69955], [9.49925, 1.89985, 3.7997], [7.5994, 0.0, 7.5994], [7.5994, 1.89985, 9.49925], [9.49925, 0.0, 9.49925], [9.49925, 1.89985, 7.5994], [7.5994, 3.7997, 0.0], [7.5994, 5.69955, 1.89985], [9.49925, 3.7997, 1.89985], [9.49925, 5.69955, 0.0], [7.5994, 3.7997, 3.7997], [7.5994, 5.69955, 5.69955], [9.49925, 3.7997, 5.69955], [9.49925, 5.69955, 3.7997], [7.5994, 3.7997, 7.5994], [7.5994, 5.69955, 9.49925], [9.49925, 3.7997, 9.49925], [9.49925, 5.69955, 7.5994], [7.5994, 7.5994, 0.0], [7.5994, 9.49925, 1.89985], [9.49925, 7.5994, 1.89985], [9.49925, 9.49925, 0.0], [7.5994, 7.5994, 3.7997], [7.5994, 9.49925, 5.69955], [9.49925, 7.5994, 5.69955], [9.49925, 9.49925, 3.7997], [7.5994, 7.5994, 7.5994], [7.5994, 9.49925, 9.49925], [9.49925, 7.5994, 9.49925], [9.49925, 9.49925, 7.5994]]}, "relaxed_by_dft_angstrom": {"symbols": ["Rh", "Rh", "Rh", "Rh", "Rh", "Rh", "Rh", "Rh", "Rh", "Rh", "Rh", "Rh", "Rh", "Rh", "Rh", "Rh", "Rh", "Rh", "Rh", "Rh", "Rh", "Rh", "Rh", "Rh", "Rh", "Rh", "Rh", "Rh", "Rh", "Rh", "Rh", "Rh", "Rh", "Rh", "Rh", "Rh", "Rh", "Rh", "Rh", "Rh", "Rh", "Rh", "Rh", "Rh", "Rh", "Rh", "Rh", "Rh", "Rh", "Rh", "Rh", "Rh", "Rh", "Rh", "Rh", "Rh", "Rh", "Rh", "Rh", "Rh", "Rh", "Rh", "Rh", "Rh", "Rh", "Rh", "Rh", "Rh", "Rh", "Rh", "Rh", "Rh", "Rh", "Rh", "Rh", "Rh", "Rh", "Rh", "Rh", "Rh", "Rh", "Rh", "Rh", "Rh", "Rh", "Rh", "Rh", "Rh", "Rh", "Rh", "Rh", "Rh", "Rh", "Rh", "Rh", "Rh", "Rh", "Rh", "Rh", "Rh", "Rh", "Rh", "Rh", "Rh", "Rh", "Rh", "Rh", "Rh"], "cell": [[11.3991, 0.0, 0.0], [0.0, 11.3991, 0.0], [0.0, 0.0, 11.3991]], "positions": [[-0.0, -0.0, -0.0], [-0.0, 1.89985, 1.89985], [1.89985, -0.0, 1.89985], [1.89985, 1.89985, -0.0], [-0.0, -0.0, 3.7997], [-0.0, 1.89985, 5.69955], [1.89985, -0.0, 5.69955], [1.89985, 1.89985, 3.7997], [-0.0, -0.0, 7.5994], [-0.0, 1.89985, 9.49925], [1.89985, -0.0, 9.49925], [1.89985, 1.89985, 7.5994], [-0.0, 3.7997, -0.0], [-0.0, 5.69955, 1.89985], [1.89985, 3.7997, 1.89985], [1.89985, 5.69955, -0.0], [-0.0, 3.7997, 3.7997], [-0.0, 5.69955, 5.69955], [1.89985, 3.7997, 5.69955], [1.89985, 5.69955, 3.7997], [-0.0, 3.7997, 7.5994], [-0.0, 5.69955, 9.49925], [1.89985, 3.7997, 9.49925], [1.89985, 5.69955, 7.5994], [-0.0, 7.5994, -0.0], [-0.0, 9.49925, 1.89985], [1.89985, 7.5994, 1.89985], [1.89985, 9.49925, -0.0], [-0.0, 7.5994, 3.7997], [-0.0, 9.49925, 5.69955], [1.89985, 7.5994, 5.69955], [1.89985, 9.49925, 3.7997], [-0.0, 7.5994, 7.5994], [-0.0, 9.49925, 9.49925], [1.89985, 7.5994, 9.49925], [1.89985, 9.49925, 7.5994], [3.7997, -0.0, -0.0], [3.7997, 1.89985, 1.89985], [5.69955, -0.0, 1.89985], [5.69955, 1.89985, -0.0], [3.7997, -0.0, 3.7997], [3.7997, 1.89985, 5.69955], [5.69955, -0.0, 5.69955], [5.69955, 1.89985, 3.7997], [3.7997, -0.0, 7.5994], [3.7997, 1.89985, 9.49925], [5.69955, -0.0, 9.49925], [5.69955, 1.89985, 7.5994], [3.7997, 3.7997, -0.0], [3.7997, 5.69955, 1.89985], [5.69955, 3.7997, 1.89985], [5.69955, 5.69955, -0.0], [3.7997, 3.7997, 3.7997], [3.7997, 5.69955, 5.69955], [5.69955, 3.7997, 5.69955], [5.69955, 5.69955, 3.7997], [3.7997, 3.7997, 7.5994], [3.7997, 5.69955, 9.49925], [5.69955, 3.7997, 9.49925], [5.69955, 5.69955, 7.5994], [3.7997, 7.5994, -0.0], [3.7997, 9.49925, 1.89985], [5.69955, 7.5994, 1.89985], [5.69955, 9.49925, -0.0], [3.7997, 7.5994, 3.7997], [3.7997, 9.49925, 5.69955], [5.69955, 7.5994, 5.69955], [5.69955, 9.49925, 3.7997], [3.7997, 7.5994, 7.5994], [3.7997, 9.49925, 9.49925], [5.69955, 7.5994, 9.49925], [5.69955, 9.49925, 7.5994], [7.5994, -0.0, -0.0], [7.5994, 1.89985, 1.89985], [9.49925, -0.0, 1.89985], [9.49925, 1.89985, -0.0], [7.5994, -0.0, 3.7997], [7.5994, 1.89985, 5.69955], [9.49925, -0.0, 5.69955], [9.49925, 1.89985, 3.7997], [7.5994, -0.0, 7.5994], [7.5994, 1.89985, 9.49925], [9.49925, -0.0, 9.49925], [9.49925, 1.89985, 7.5994], [7.5994, 3.7997, -0.0], [7.5994, 5.69955, 1.89985], [9.49925, 3.7997, 1.89985], [9.49925, 5.69955, -0.0], [7.5994, 3.7997, 3.7997], [7.5994, 5.69955, 5.69955], [9.49925, 3.7997, 5.69955], [9.49925, 5.69955, 3.7997], [7.5994, 3.7997, 7.5994], [7.5994, 5.69955, 9.49925], [9.49925, 3.7997, 9.49925], [9.49925, 5.69955, 7.5994], [7.5994, 7.5994, -0.0], [7.5994, 9.49925, 1.89985], [9.49925, 7.5994, 1.89985], [9.49925, 9.49925, -0.0], [7.5994, 7.5994, 3.7997], [7.5994, 9.49925, 5.69955], [9.49925, 7.5994, 5.69955], [9.49925, 9.49925, 3.7997], [7.5994, 7.5994, 7.5994], [7.5994, 9.49925, 9.49925], [9.49925, 7.5994, 9.49925], [9.49925, 9.49925, 7.5994]]}}, {"cell": "grain with one W", "site": "in place of one Rh, 12 neighbours at 2.67 Å and the next at 3.80", "energy_from_the_grain_eV": 0.0, "k_mesh": [6, 6, 6], "energy_eV": -696832.4808983731, "stress_GPa": [[-0.5787, -0.0, -0.0], [-0.0, -0.5787, -0.0], [-0.0, -0.0, -0.5787]], "total_site_moment_bohr_magnetons": 0.0, "start_made_by": "relaxation in the learned potential PET-OMat", "start_angstrom": {"symbols": ["W", "Rh", "Rh", "Rh", "Rh", "Rh", "Rh", "Rh", "Rh", "Rh", "Rh", "Rh", "Rh", "Rh", "Rh", "Rh", "Rh", "Rh", "Rh", "Rh", "Rh", "Rh", "Rh", "Rh", "Rh", "Rh", "Rh", "Rh", "Rh", "Rh", "Rh", "Rh", "Rh", "Rh", "Rh", "Rh", "Rh", "Rh", "Rh", "Rh", "Rh", "Rh", "Rh", "Rh", "Rh", "Rh", "Rh", "Rh", "Rh", "Rh", "Rh", "Rh", "Rh", "Rh", "Rh", "Rh", "Rh", "Rh", "Rh", "Rh", "Rh", "Rh", "Rh", "Rh", "Rh", "Rh", "Rh", "Rh", "Rh", "Rh", "Rh", "Rh", "Rh", "Rh", "Rh", "Rh", "Rh", "Rh", "Rh", "Rh", "Rh", "Rh", "Rh", "Rh", "Rh", "Rh", "Rh", "Rh", "Rh", "Rh", "Rh", "Rh", "Rh", "Rh", "Rh", "Rh", "Rh", "Rh", "Rh", "Rh", "Rh", "Rh", "Rh", "Rh", "Rh", "Rh", "Rh", "Rh"], "cell": [[11.3991, 0.0, 0.0], [0.0, 11.3991, 0.0], [0.0, 0.0, 11.3991]], "positions": [[0.001142, 0.002503, 0.005775], [0.001142, 1.891323, 1.894595], [1.889961, 0.002503, 1.894595], [1.889961, 1.891323, 0.005775], [0.001142, 0.002503, 3.814579], [0.001142, 1.903447, 5.705325], [1.902086, 0.002503, 5.705325], [1.901406, 1.902768, 3.803959], [0.001142, 0.002503, 7.596071], [0.001142, 1.891323, 9.516055], [1.889961, 0.002503, 9.516055], [1.901406, 1.902768, 7.606691], [0.001142, 3.811307, 0.005775], [0.001142, 5.702053, 1.906719], [1.901406, 3.800687, 1.90604], [1.902086, 5.702053, 0.005775], [0.001142, 3.820774, 3.824046], [0.001142, 5.702053, 5.705325], [1.905788, 3.800967, 5.705325], [1.905788, 5.702053, 3.804239], [0.001142, 3.820774, 7.586604], [0.001142, 5.702053, 9.503931], [1.901406, 3.800687, 9.50461], [1.905788, 5.702053, 7.606411], [0.001142, 7.592799, 0.005775], [0.001142, 9.512783, 1.894595], [1.901406, 7.603419, 1.90604], [1.889961, 9.512783, 0.005775], [0.001142, 7.583332, 3.824046], [0.001142, 9.500659, 5.705325], [1.905788, 7.603139, 5.705325], [1.901406, 9.501338, 3.803959], [0.001142, 7.583332, 7.586604], [0.001142, 9.512783, 9.516055], [1.901406, 7.603419, 9.50461], [1.901406, 9.501338, 7.606691], [3.809945, 0.002503, 0.005775], [3.799325, 1.902768, 1.90604], [5.700692, 0.002503, 1.906719], [5.700692, 1.903447, 0.005775], [3.819413, 0.002503, 3.824046], [3.799605, 1.907149, 5.705325], [5.700692, 0.002503, 5.705325], [5.700692, 1.907149, 3.804239], [3.819413, 0.002503, 7.586604], [3.799325, 1.902768, 9.50461], [5.700692, 0.002503, 9.503931], [5.700692, 1.907149, 7.606411], [3.819413, 3.820774, 0.005775], [3.799605, 5.702053, 1.910421], [5.700692, 3.800967, 1.910421], [5.700692, 5.702053, 0.005775], [3.799227, 3.800589, 3.803861], [3.802687, 5.702053, 5.705325], [5.700692, 3.804048, 5.705325], [5.700692, 5.702053, 3.80732], [3.799227, 3.800589, 7.60679], [3.799605, 5.702053, 9.500229], [5.700692, 3.800967, 9.500229], [5.700692, 5.702053, 7.60333], [3.819413, 7.583332, 0.005775], [3.799325, 9.501338, 1.90604], [5.700692, 7.603139, 1.910421], [5.700692, 9.500659, 0.005775], [3.799227, 7.603518, 3.803861], [3.799605, 9.496957, 5.705325], [5.700692, 7.600058, 5.705325], [5.700692, 9.496957, 3.804239], [3.799227, 7.603518, 7.60679], [3.799325, 9.501338, 9.50461], [5.700692, 7.603139, 9.500229], [5.700692, 9.496957, 7.606411], [7.591438, 0.002503, 0.005775], [7.602058, 1.902768, 1.90604], [9.511422, 0.002503, 1.894595], [9.511422, 1.891323, 0.005775], [7.581971, 0.002503, 3.824046], [7.601778, 1.907149, 5.705325], [9.499297, 0.002503, 5.705325], [9.499977, 1.902768, 3.803959], [7.581971, 0.002503, 7.586604], [7.602058, 1.902768, 9.50461], [9.511422, 0.002503, 9.516055], [9.499977, 1.902768, 7.606691], [7.581971, 3.820774, 0.005775], [7.601778, 5.702053, 1.910421], [9.499977, 3.800687, 1.90604], [9.499297, 5.702053, 0.005775], [7.602156, 3.800589, 3.803861], [7.598696, 5.702053, 5.705325], [9.495595, 3.800967, 5.705325], [9.495595, 5.702053, 3.804239], [7.602156, 3.800589, 7.60679], [7.601778, 5.702053, 9.500229], [9.499977, 3.800687, 9.50461], [9.495595, 5.702053, 7.606411], [7.581971, 7.583332, 0.005775], [7.602058, 9.501338, 1.90604], [9.499977, 7.603419, 1.90604], [9.511422, 9.512783, 0.005775], [7.602156, 7.603518, 3.803861], [7.601778, 9.496957, 5.705325], [9.495595, 7.603139, 5.705325], [9.499977, 9.501338, 3.803959], [7.602156, 7.603518, 7.60679], [7.602058, 9.501338, 9.50461], [9.499977, 7.603419, 9.50461], [9.499977, 9.501338, 7.606691]]}, "relaxed_by_dft_angstrom": {"symbols": ["W", "Rh", "Rh", "Rh", "Rh", "Rh", "Rh", "Rh", "Rh", "Rh", "Rh", "Rh", "Rh", "Rh", "Rh", "Rh", "Rh", "Rh", "Rh", "Rh", "Rh", "Rh", "Rh", "Rh", "Rh", "Rh", "Rh", "Rh", "Rh", "Rh", "Rh", "Rh", "Rh", "Rh", "Rh", "Rh", "Rh", "Rh", "Rh", "Rh", "Rh", "Rh", "Rh", "Rh", "Rh", "Rh", "Rh", "Rh", "Rh", "Rh", "Rh", "Rh", "Rh", "Rh", "Rh", "Rh", "Rh", "Rh", "Rh", "Rh", "Rh", "Rh", "Rh", "Rh", "Rh", "Rh", "Rh", "Rh", "Rh", "Rh", "Rh", "Rh", "Rh", "Rh", "Rh", "Rh", "Rh", "Rh", "Rh", "Rh", "Rh", "Rh", "Rh", "Rh", "Rh", "Rh", "Rh", "Rh", "Rh", "Rh", "Rh", "Rh", "Rh", "Rh", "Rh", "Rh", "Rh", "Rh", "Rh", "Rh", "Rh", "Rh", "Rh", "Rh", "Rh", "Rh", "Rh", "Rh"], "cell": [[11.3991, 0.0, 0.0], [0.0, 11.3991, 0.0], [0.0, 0.0, 11.3991]], "positions": [[0.001142, 0.002503, 0.005775], [0.001142, 1.890117, 1.893389], [1.888756, 0.002503, 1.893389], [1.888756, 1.890117, 0.005775], [0.001142, 0.002503, 3.808209], [0.001142, 1.901153, 5.705325], [1.899792, 0.002503, 5.705325], [1.901086, 1.902447, 3.802558], [0.001142, 0.002503, 7.602441], [0.001142, 1.890117, 9.517261], [1.888756, 0.002503, 9.517261], [1.901086, 1.902447, 7.608092], [0.001142, 3.804937, 0.005775], [0.001142, 5.702053, 1.904425], [1.901086, 3.799286, 1.905719], [1.899792, 5.702053, 0.005775], [0.001142, 3.822144, 3.825416], [0.001142, 5.702053, 5.705325], [1.904997, 3.800496, 5.705325], [1.904997, 5.702053, 3.803768], [0.001142, 3.822144, 7.585234], [0.001142, 5.702053, 9.506225], [1.901086, 3.799286, 9.504931], [1.904997, 5.702053, 7.606882], [0.001142, 7.599169, 0.005775], [0.001142, 9.513989, 1.893389], [1.901086, 7.60482, 1.905719], [1.888756, 9.513989, 0.005775], [0.001142, 7.581962, 3.825416], [0.001142, 9.502953, 5.705325], [1.904997, 7.60361, 5.705325], [1.901086, 9.501659, 3.802558], [0.001142, 7.581962, 7.585234], [0.001142, 9.513989, 9.517261], [1.901086, 7.60482, 9.504931], [1.901086, 9.501659, 7.608092], [3.803575, 0.002503, 0.005775], [3.797925, 1.902447, 1.905719], [5.700692, 0.002503, 1.904425], [5.700692, 1.901153, 0.005775], [3.820783, 0.002503, 3.825416], [3.799134, 1.906358, 5.705325], [5.700692, 0.002503, 5.705325], [5.700692, 1.906358, 3.803768], [3.820783, 0.002503, 7.585234], [3.797925, 1.902447, 9.504931], [5.700692, 0.002503, 9.506225], [5.700692, 1.906358, 7.606882], [3.820783, 3.822144, 0.005775], [3.799134, 5.702053, 1.90963], [5.700692, 3.800496, 1.90963], [5.700692, 5.702053, 0.005775], [3.798968, 3.800329, 3.803601], [3.802878, 5.702053, 5.705325], [5.700692, 3.80424, 5.705325], [5.700692, 5.702053, 3.807512], [3.798968, 3.800329, 7.607049], [3.799134, 5.702053, 9.50102], [5.700692, 3.800496, 9.50102], [5.700692, 5.702053, 7.603138], [3.820783, 7.581962, 0.005775], [3.797925, 9.501659, 1.905719], [5.700692, 7.60361, 1.90963], [5.700692, 9.502953, 0.005775], [3.798968, 7.603777, 3.803601], [3.799134, 9.497748, 5.705325], [5.700692, 7.599866, 5.705325], [5.700692, 9.497748, 3.803768], [3.798968, 7.603777, 7.607049], [3.797925, 9.501659, 9.504931], [5.700692, 7.60361, 9.50102], [5.700692, 9.497748, 7.606882], [7.597808, 0.002503, 0.005775], [7.603459, 1.902447, 1.905719], [9.512628, 0.002503, 1.893389], [9.512628, 1.890117, 0.005775], [7.580601, 0.002503, 3.825416], [7.602249, 1.906358, 5.705325], [9.501591, 0.002503, 5.705325], [9.500297, 1.902447, 3.802558], [7.580601, 0.002503, 7.585234], [7.603459, 1.902447, 9.504931], [9.512628, 0.002503, 9.517261], [9.500297, 1.902447, 7.608092], [7.580601, 3.822144, 0.005775], [7.602249, 5.702053, 1.90963], [9.500297, 3.799286, 1.905719], [9.501591, 5.702053, 0.005775], [7.602416, 3.800329, 3.803601], [7.598505, 5.702053, 5.705325], [9.496386, 3.800496, 5.705325], [9.496386, 5.702053, 3.803768], [7.602416, 3.800329, 7.607049], [7.602249, 5.702053, 9.50102], [9.500297, 3.799286, 9.504931], [9.496386, 5.702053, 7.606882], [7.580601, 7.581962, 0.005775], [7.603459, 9.501659, 1.905719], [9.500297, 7.60482, 1.905719], [9.512628, 9.513989, 0.005775], [7.602416, 7.603777, 3.803601], [7.602249, 9.497748, 5.705325], [9.496386, 7.60361, 5.705325], [9.500297, 9.501659, 3.802558], [7.602416, 7.603777, 7.607049], [7.603459, 9.501659, 9.504931], [9.500297, 7.60482, 9.504931], [9.500297, 9.501659, 7.608092]]}}, {"cell": "clean Σ5(210) tilt boundary", "k_mesh": [4, 4, 2], "energy_eV": -564531.9694971903, "stress_GPa": [[2.7026, -0.0021, 0.0071], [-0.0021, 3.1722, 0.1587], [0.0071, 0.1587, -0.5658]], "total_site_moment_bohr_magnetons": 0.0, "start_made_by": "relaxation in the learned potential PET-OMat", "start_angstrom": {"symbols": ["Rh", "Rh", "Rh", "Rh", "Rh", "Rh", "Rh", "Rh", "Rh", "Rh", "Rh", "Rh", "Rh", "Rh", "Rh", "Rh", "Rh", "Rh", "Rh", "Rh", "Rh", "Rh", "Rh", "Rh", "Rh", "Rh", "Rh", "Rh", "Rh", "Rh", "Rh", "Rh", "Rh", "Rh", "Rh", "Rh", "Rh", "Rh", "Rh", "Rh", "Rh", "Rh", "Rh", "Rh", "Rh", "Rh", "Rh", "Rh", "Rh", "Rh", "Rh", "Rh", "Rh", "Rh", "Rh", "Rh", "Rh", "Rh", "Rh", "Rh", "Rh", "Rh", "Rh", "Rh", "Rh", "Rh", "Rh", "Rh", "Rh", "Rh", "Rh", "Rh", "Rh", "Rh", "Rh", "Rh", "Rh", "Rh", "Rh", "Rh", "Rh", "Rh", "Rh", "Rh", "Rh", "Rh", "Rh", "Rh"], "cell": [[7.5994, 0.0, 0.0], [0.0, 8.496387, -0.0], [1.89985, 0.849639, 19.427952]], "positions": [[7.596911, 0.836506, 15.005157], [1.896369, 2.531126, 16.192965], [7.596736, 4.255372, 16.850908], [7.596202, 1.684321, 17.705224], [1.896916, 3.423591, 18.623136], [9.496201, 0.852896, 19.439225], [1.896686, 1.680757, 0.827361], [3.796801, 3.420027, 1.745274], [3.796267, 0.848975, 2.59959], [1.897233, 2.573221, 3.257532], [1.896242, 8.516035, 4.44534], [1.897138, 2.530826, 13.818688], [3.796963, 4.25387, 13.189652], [7.596602, 1.695828, 12.287103], [1.897002, 3.428411, 11.379844], [1.896753, 0.853775, 10.612865], [7.596351, 2.552174, 9.725249], [1.896849, 4.250572, 8.837632], [1.896601, 1.675936, 8.070653], [3.7964, 3.408519, 7.163394], [7.59604, 0.850477, 6.260846], [1.896464, 2.573521, 5.631809], [1.897361, 5.0847, 15.005157], [3.796219, 6.77932, 16.192965], [1.897186, 8.503566, 16.850908], [1.896652, 5.932514, 17.705224], [3.796766, 7.671784, 18.623136], [3.796651, 5.10109, 19.439225], [3.796536, 5.928951, 0.827361], [5.696651, 7.668221, 1.745274], [5.696117, 5.097169, 2.59959], [3.797083, 6.821415, 3.257532], [3.796092, 4.267841, 4.44534], [3.796988, 6.77902, 13.818688], [5.696813, 8.502064, 13.189652], [1.897052, 5.944022, 12.287103], [3.796852, 7.676605, 11.379844], [3.796603, 5.101969, 10.612865], [1.896801, 6.800368, 9.725249], [3.796699, 8.498766, 8.837632], [3.796451, 5.92413, 8.070653], [5.69625, 7.656713, 7.163394], [1.89649, 5.098671, 6.260846], [3.796314, 6.821715, 5.631809], [3.797211, 0.836506, 15.005157], [5.696069, 2.531126, 16.192965], [3.797036, 4.255372, 16.850908], [3.796502, 1.684321, 17.705224], [5.696616, 3.423591, 18.623136], [5.696501, 0.852896, 19.439225], [5.696386, 1.680757, 0.827361], [7.596501, 3.420027, 1.745274], [7.595967, 0.848975, 2.59959], [5.696933, 2.573221, 3.257532], [5.695942, 8.516035, 4.44534], [5.696838, 2.530826, 13.818688], [7.596663, 4.25387, 13.189652], [3.796902, 1.695828, 12.287103], [5.696702, 3.428411, 11.379844], [5.696453, 0.853775, 10.612865], [3.796651, 2.552174, 9.725249], [5.696549, 4.250572, 8.837632], [5.696301, 1.675936, 8.070653], [7.5961, 3.408519, 7.163394], [3.79634, 0.850477, 6.260846], [5.696164, 2.573521, 5.631809], [5.697061, 5.0847, 15.005157], [7.595919, 6.77932, 16.192965], [5.696886, 8.503566, 16.850908], [5.696352, 5.932514, 17.705224], [7.596466, 7.671784, 18.623136], [7.596351, 5.10109, 19.439225], [7.596236, 5.928951, 0.827361], [1.896951, 7.668221, 1.745274], [1.896417, 5.097169, 2.59959], [7.596783, 6.821415, 3.257532], [7.595792, 4.267841, 4.44534], [7.596688, 6.77902, 13.818688], [1.897113, 8.502064, 13.189652], [5.696752, 5.944022, 12.287103], [7.596552, 7.676605, 11.379844], [7.596303, 5.101969, 10.612865], [5.696501, 6.800368, 9.725249], [7.596399, 8.498766, 8.837632], [7.596151, 5.92413, 8.070653], [1.89655, 7.656713, 7.163394], [5.69619, 5.098671, 6.260846], [7.596014, 6.821715, 5.631809]]}, "relaxed_by_dft_angstrom": {"symbols": ["Rh", "Rh", "Rh", "Rh", "Rh", "Rh", "Rh", "Rh", "Rh", "Rh", "Rh", "Rh", "Rh", "Rh", "Rh", "Rh", "Rh", "Rh", "Rh", "Rh", "Rh", "Rh", "Rh", "Rh", "Rh", "Rh", "Rh", "Rh", "Rh", "Rh", "Rh", "Rh", "Rh", "Rh", "Rh", "Rh", "Rh", "Rh", "Rh", "Rh", "Rh", "Rh", "Rh", "Rh", "Rh", "Rh", "Rh", "Rh", "Rh", "Rh", "Rh", "Rh", "Rh", "Rh", "Rh", "Rh", "Rh", "Rh", "Rh", "Rh", "Rh", "Rh", "Rh", "Rh", "Rh", "Rh", "Rh", "Rh", "Rh", "Rh", "Rh", "Rh", "Rh", "Rh", "Rh", "Rh", "Rh", "Rh", "Rh", "Rh", "Rh", "Rh", "Rh", "Rh", "Rh", "Rh", "Rh", "Rh"], "cell": [[7.5994, 0.0, 0.0], [0.0, 8.496387, 0.0], [1.89985, 0.849639, 19.427952]], "positions": [[7.595962, 0.841296, 15.005958], [1.896758, 2.525566, 16.189626], [7.596158, 4.248913, 16.848943], [7.596286, 1.689015, 17.716174], [1.896842, 3.413995, 18.619415], [9.496201, 0.852897, 19.439225], [1.896761, 1.690352, 0.831082], [3.796716, 3.415333, 1.734323], [3.796845, 0.855435, 2.601555], [1.896845, 2.578782, 3.260871], [1.89719, 8.511245, 4.444539], [1.896626, 2.529513, 13.820144], [3.796508, 4.249525, 13.188499], [7.596105, 1.703137, 12.272318], [1.896562, 3.425291, 11.381947], [1.896592, 0.853884, 10.609467], [7.596351, 2.552174, 9.725249], [1.89701, 4.250464, 8.84103], [1.89704, 1.679057, 8.068551], [3.796898, 3.40121, 7.178179], [7.596494, 0.854823, 6.261998], [1.896976, 2.574835, 5.630353], [1.896412, 5.08949, 15.005958], [3.796608, 6.773759, 16.189626], [1.896608, 8.497106, 16.848943], [1.896736, 5.937208, 17.716174], [3.796692, 7.662189, 18.619415], [3.796651, 5.10109, 19.439225], [3.796611, 5.938546, 0.831082], [5.696566, 7.663527, 1.734323], [5.696695, 5.103628, 2.601555], [3.796695, 6.826975, 3.260871], [3.79704, 4.263051, 4.444539], [3.796476, 6.777706, 13.820144], [5.696358, 8.497718, 13.188499], [1.896555, 5.951331, 12.272318], [3.796412, 7.673484, 11.381947], [3.796442, 5.102077, 10.609467], [1.896801, 6.800367, 9.725249], [3.79686, 8.498657, 8.84103], [3.79689, 5.92725, 8.068551], [5.696748, 7.649404, 7.178179], [1.896944, 5.103017, 6.261998], [3.796826, 6.823028, 5.630353], [3.796262, 0.841296, 15.005958], [5.696458, 2.525566, 16.189626], [3.796458, 4.248913, 16.848943], [3.796586, 1.689015, 17.716174], [5.696542, 3.413995, 18.619415], [5.696501, 0.852897, 19.439225], [5.696461, 1.690352, 0.831082], [7.596416, 3.415333, 1.734323], [7.596545, 0.855435, 2.601555], [5.696545, 2.578782, 3.260871], [5.69689, 8.511245, 4.444539], [5.696326, 2.529513, 13.820144], [7.596208, 4.249525, 13.188499], [3.796405, 1.703137, 12.272318], [5.696262, 3.425291, 11.381947], [5.696292, 0.853884, 10.609467], [3.796651, 2.552174, 9.725249], [5.69671, 4.250464, 8.84103], [5.69674, 1.679057, 8.068551], [7.596598, 3.40121, 7.178179], [3.796794, 0.854823, 6.261998], [5.696676, 2.574835, 5.630353], [5.696112, 5.08949, 15.005958], [7.596308, 6.773759, 16.189626], [5.696308, 8.497106, 16.848943], [5.696436, 5.937208, 17.716174], [7.596392, 7.662189, 18.619415], [7.596351, 5.10109, 19.439225], [7.596311, 5.938546, 0.831082], [1.896866, 7.663527, 1.734323], [1.896995, 5.103628, 2.601555], [7.596395, 6.826975, 3.260871], [7.59674, 4.263051, 4.444539], [7.596176, 6.777706, 13.820144], [1.896658, 8.497718, 13.188499], [5.696255, 5.951331, 12.272318], [7.596112, 7.673484, 11.381947], [7.596142, 5.102077, 10.609467], [5.696501, 6.800367, 9.725249], [7.59656, 8.498657, 8.84103], [7.59659, 5.92725, 8.068551], [1.897048, 7.649404, 7.178179], [5.696644, 5.103017, 6.261998], [7.596526, 6.823028, 5.630353]]}}, {"cell": "Σ5(210) tilt boundary with one W", "site": "in place of one Rh, 0.1 Å from site 4, 12 neighbours at 2.56–2.76 Å and the next at 3.67", "energy_from_the_grain_eV": -0.099, "k_mesh": [4, 4, 2], "energy_eV": -568515.2226275754, "stress_GPa": [[2.2983, -0.0009, 0.0017], [-0.0009, 2.6077, 0.1081], [0.0017, 0.1081, -0.8015]], "total_site_moment_bohr_magnetons": 0.0, "start_made_by": "relaxation in the learned potential PET-OMat", "start_angstrom": {"symbols": ["Rh", "Rh", "Rh", "Rh", "Rh", "Rh", "Rh", "Rh", "Rh", "Rh", "Rh", "Rh", "Rh", "Rh", "Rh", "Rh", "Rh", "Rh", "Rh", "Rh", "Rh", "Rh", "Rh", "Rh", "Rh", "Rh", "Rh", "Rh", "Rh", "Rh", "Rh", "Rh", "Rh", "Rh", "Rh", "Rh", "Rh", "Rh", "Rh", "Rh", "Rh", "Rh", "Rh", "Rh", "Rh", "Rh", "Rh", "Rh", "Rh", "Rh", "Rh", "Rh", "Rh", "Rh", "Rh", "Rh", "Rh", "Rh", "Rh", "Rh", "Rh", "Rh", "Rh", "Rh", "Rh", "Rh", "Rh", "Rh", "Rh", "Rh", "Rh", "Rh", "Rh", "W", "Rh", "Rh", "Rh", "Rh", "Rh", "Rh", "Rh", "Rh", "Rh", "Rh", "Rh", "Rh", "Rh", "Rh"], "cell": [[7.5994, 0.0, 0.0], [0.0, 8.496387, 0.0], [1.89985, 0.849639, 19.427952]], "positions": [[7.596104, 0.848002, 15.005264], [1.898174, 2.545449, 16.19345], [7.597982, 4.269519, 16.842301], [7.597525, 1.719247, 17.706813], [1.903701, 3.435607, 18.625356], [9.500345, 0.869031, 19.444032], [1.898079, 1.676278, 0.847143], [3.783806, 3.430723, 1.738319], [3.796404, 0.85648, 2.592925], [1.897914, 2.558476, 3.278005], [1.897251, 8.508693, 4.431051], [1.894959, 2.517208, 13.824058], [3.795759, 4.237566, 13.194846], [7.595663, 1.691661, 12.278343], [1.894632, 3.412038, 11.388443], [1.895985, 0.841655, 10.615961], [7.594646, 2.539768, 9.732133], [1.8957, 4.237985, 8.848439], [1.895695, 1.667254, 8.073593], [3.799761, 3.390842, 7.186252], [7.600084, 0.847276, 6.269701], [1.895794, 2.578884, 5.641028], [1.89282, 5.092582, 15.00348], [3.798612, 6.807835, 16.179294], [1.898062, 8.51417, 16.85022], [1.897779, 5.962493, 17.719132], [3.798069, 7.69237, 18.643861], [3.798406, 5.137463, 19.425738], [3.778837, 5.972292, 0.842044], [5.697942, 7.684193, 1.736589], [5.698567, 5.118209, 2.559591], [3.823355, 6.839803, 3.273567], [3.798687, 4.268702, 4.444303], [3.794413, 6.756517, 13.820132], [5.694608, 8.487553, 13.19762], [1.893904, 5.939235, 12.276361], [3.79485, 7.660306, 11.395132], [3.795007, 5.088751, 10.617529], [1.895624, 6.788088, 9.735606], [3.795755, 8.4878, 8.849318], [3.797169, 5.914495, 8.082008], [5.695827, 7.642385, 7.186301], [1.895589, 5.096596, 6.269599], [3.792788, 6.811413, 5.650515], [3.795567, 0.850167, 15.014201], [5.698108, 2.546967, 16.193213], [3.797803, 4.275114, 16.849633], [3.798334, 1.710391, 17.720622], [5.692879, 3.435555, 18.625912], [5.695957, 0.869044, 19.443998], [5.69783, 1.71514, 0.848392], [7.61251, 3.430483, 1.737377], [7.600219, 0.856329, 2.592949], [5.698056, 2.656327, 3.269819], [5.696758, 8.524666, 4.452692], [5.695105, 2.51591, 13.824017], [7.59453, 4.239567, 13.195005], [3.794871, 1.692483, 12.278854], [5.695259, 3.412839, 11.389357], [5.694069, 0.840533, 10.621082], [3.795265, 2.539932, 9.732339], [5.695298, 4.23845, 8.849545], [5.695259, 1.669296, 8.081688], [7.59194, 3.391127, 7.185737], [3.791028, 0.847253, 6.268389], [5.695142, 2.545655, 5.634223], [5.698578, 5.092916, 15.005458], [7.597938, 6.798158, 16.192274], [5.697907, 8.514658, 16.849409], [5.698763, 5.962351, 17.719164], [7.597596, 7.678938, 18.624629], [7.597997, 5.09459, 19.422402], [7.617291, 5.972874, 0.842474], [1.897732, 7.679294, 1.805268], [1.897757, 5.125069, 2.600836], [7.572032, 6.839896, 3.273579], [7.594325, 4.269005, 4.443858], [7.595426, 6.76408, 13.823377], [1.896057, 8.488264, 13.197421], [5.69697, 5.939542, 12.277384], [7.594715, 7.662028, 11.389423], [7.594822, 5.088956, 10.616798], [5.694445, 6.790133, 9.733986], [7.595058, 8.487639, 8.849766], [7.593564, 5.914291, 8.081679], [1.896263, 7.634379, 7.194667], [5.695768, 5.092454, 6.268342], [7.598013, 6.811795, 5.650378]]}, "relaxed_by_dft_angstrom": {"symbols": ["Rh", "Rh", "Rh", "Rh", "Rh", "Rh", "Rh", "Rh", "Rh", "Rh", "Rh", "Rh", "Rh", "Rh", "Rh", "Rh", "Rh", "Rh", "Rh", "Rh", "Rh", "Rh", "Rh", "Rh", "Rh", "Rh", "Rh", "Rh", "Rh", "Rh", "Rh", "Rh", "Rh", "Rh", "Rh", "Rh", "Rh", "Rh", "Rh", "Rh", "Rh", "Rh", "Rh", "Rh", "Rh", "Rh", "Rh", "Rh", "Rh", "Rh", "Rh", "Rh", "Rh", "Rh", "Rh", "Rh", "Rh", "Rh", "Rh", "Rh", "Rh", "Rh", "Rh", "Rh", "Rh", "Rh", "Rh", "Rh", "Rh", "Rh", "Rh", "Rh", "Rh", "W", "Rh", "Rh", "Rh", "Rh", "Rh", "Rh", "Rh", "Rh", "Rh", "Rh", "Rh", "Rh", "Rh", "Rh"], "cell": [[7.5994, 0.0, 0.0], [0.0, 8.496387, 0.0], [1.89985, 0.849639, 19.427952]], "positions": [[7.596056, 0.849387, 14.999402], [1.898511, 2.549093, 16.196217], [7.596693, 4.271034, 16.837624], [7.596861, 1.722432, 17.702706], [1.907312, 3.440662, 18.626139], [9.498265, 0.872723, 19.4497], [1.897525, 1.677969, 0.846397], [3.780534, 3.436416, 1.740808], [3.797901, 0.853001, 2.594903], [1.897505, 2.558169, 3.27545], [1.897158, 8.505274, 4.448413], [1.895718, 2.512819, 13.824995], [3.795218, 4.233402, 13.196054], [7.596047, 1.688899, 12.27957], [1.895908, 3.408601, 11.388586], [1.896403, 0.838022, 10.617876], [7.59571, 2.538211, 9.730355], [1.896208, 4.234929, 8.84844], [1.896399, 1.663213, 8.076373], [3.797151, 3.391604, 7.179596], [7.597489, 0.844898, 6.270987], [1.89614, 2.568879, 5.637307], [1.891146, 5.089787, 15.004681], [3.796978, 6.815803, 16.176829], [1.8961, 8.516757, 16.85386], [1.897539, 5.965676, 17.715651], [3.797488, 7.699535, 18.651213], [3.79747, 5.143154, 19.42948], [3.779856, 5.974328, 0.836784], [5.697302, 7.691375, 1.733908], [5.69728, 5.121303, 2.55978], [3.819194, 6.839265, 3.271016], [3.798354, 4.273044, 4.44179], [3.795082, 6.750717, 13.819637], [5.693146, 8.484321, 13.196947], [1.894001, 5.93567, 12.278558], [3.79629, 7.657348, 11.395128], [3.795986, 5.085849, 10.619793], [1.896662, 6.787163, 9.73311], [3.796652, 8.484106, 8.848912], [3.798742, 5.909344, 8.083201], [5.696016, 7.642269, 7.181048], [1.89645, 5.095175, 6.270305], [3.789925, 6.809982, 5.65227], [3.796029, 0.855415, 15.016013], [5.696749, 2.549238, 16.195863], [3.79739, 4.27875, 16.852972], [3.797509, 1.709153, 17.72631], [5.687505, 3.440928, 18.626052], [5.69581, 0.872573, 19.449815], [5.697118, 1.722893, 0.844588], [7.613934, 3.436273, 1.740613], [7.596408, 0.85267, 2.594477], [5.69738, 2.660481, 3.268414], [5.69718, 8.52391, 4.438087], [5.695053, 2.512624, 13.825125], [7.59608, 4.237034, 13.195112], [3.794948, 1.689665, 12.280457], [5.69559, 3.408416, 11.389309], [5.695006, 0.837929, 10.621101], [3.795922, 2.538609, 9.730134], [5.695948, 4.23483, 8.846825], [5.695861, 1.665591, 8.079735], [7.594933, 3.39185, 7.179245], [3.794993, 0.84468, 6.27078], [5.696103, 2.547543, 5.633517], [5.701461, 5.090521, 15.003121], [7.597643, 6.8043, 16.193204], [5.698339, 8.516651, 16.853749], [5.696926, 5.96606, 17.715287], [7.597023, 7.679908, 18.626527], [7.596906, 5.094456, 19.422233], [7.61452, 5.974428, 0.836749], [1.897653, 7.688457, 1.812036], [1.897461, 5.129658, 2.599371], [7.575479, 6.838716, 3.270915], [7.595389, 4.273011, 4.44213], [7.595754, 6.760874, 13.823905], [1.898629, 8.483862, 13.197425], [5.697558, 5.9347, 12.281002], [7.595082, 7.659517, 11.390075], [7.59522, 5.086017, 10.617273], [5.695258, 6.788946, 9.733506], [7.595185, 8.483981, 8.849841], [7.593317, 5.908738, 8.08276], [1.8965, 7.639842, 7.187015], [5.696186, 5.091188, 6.27033], [7.602127, 6.810939, 5.652211]]}}, {"cell": "Σ5(210) tilt boundary with one W", "site": "in place of one Rh, 0.0 Å from site 1, with like sites only 2.37 Å apart, 10 neighbours at 2.36–2.81 Å and the next at 3.65", "energy_from_the_grain_eV": -0.071, "k_mesh": [4, 4, 2], "energy_eV": -568515.1948730053, "stress_GPa": [[2.2274, -0.0016, 0.0023], [-0.0016, 2.7177, 0.1264], [0.0023, 0.1264, -0.7506]], "total_site_moment_bohr_magnetons": 0.0, "start_made_by": "relaxation in the learned potential PET-OMat", "start_angstrom": {"symbols": ["Rh", "Rh", "Rh", "Rh", "Rh", "Rh", "Rh", "Rh", "Rh", "Rh", "Rh", "Rh", "Rh", "Rh", "Rh", "Rh", "Rh", "Rh", "Rh", "Rh", "Rh", "Rh", "Rh", "Rh", "Rh", "Rh", "Rh", "Rh", "Rh", "Rh", "Rh", "Rh", "Rh", "Rh", "Rh", "Rh", "Rh", "Rh", "Rh", "Rh", "Rh", "Rh", "Rh", "Rh", "Rh", "Rh", "Rh", "Rh", "Rh", "Rh", "Rh", "Rh", "Rh", "Rh", "Rh", "Rh", "Rh", "Rh", "Rh", "Rh", "Rh", "Rh", "Rh", "Rh", "Rh", "Rh", "Rh", "Rh", "Rh", "Rh", "Rh", "Rh", "Rh", "Rh", "Rh", "W", "Rh", "Rh", "Rh", "Rh", "Rh", "Rh", "Rh", "Rh", "Rh", "Rh", "Rh", "Rh"], "cell": [[7.5994, 0.0, 0.0], [0.0, 8.496387, 0.0], [1.89985, 0.849639, 19.427952]], "positions": [[7.599716, 0.844875, 15.008643], [1.897698, 2.517024, 16.199495], [7.592876, 4.249646, 16.846334], [7.59679, 1.685036, 17.723593], [1.898135, 3.418215, 18.626334], [9.49732, 0.859021, 19.444258], [1.898136, 1.689323, 0.836398], [3.797649, 3.366847, 1.709554], [3.797811, 0.85269, 2.59234], [1.89653, 2.575168, 3.264031], [1.896982, 8.515938, 4.42976], [1.895526, 2.5353, 13.826108], [3.794913, 4.253326, 13.195674], [7.596054, 1.707478, 12.276758], [1.896035, 3.429854, 11.387862], [1.895907, 0.859051, 10.614636], [7.595292, 2.555799, 9.729264], [1.897486, 4.256358, 8.846909], [1.894165, 1.685879, 8.07132], [3.79654, 3.406071, 7.18829], [7.595928, 0.869007, 6.272184], [1.901685, 2.588368, 5.636732], [1.895233, 5.087687, 15.018118], [3.801566, 6.776763, 16.190669], [1.897884, 8.493068, 16.863791], [1.897811, 5.923475, 17.689473], [3.80075, 7.657973, 18.625685], [3.800111, 5.103803, 19.437564], [3.797411, 5.935504, 0.844735], [5.712599, 7.649547, 1.775875], [5.709391, 5.114394, 2.638485], [3.797317, 6.820447, 3.279194], [3.797265, 4.253345, 4.451635], [3.796281, 6.780687, 13.824109], [5.695985, 8.502631, 13.194814], [1.896647, 5.955171, 12.279423], [3.795347, 7.67928, 11.391636], [3.795161, 5.1071, 10.616651], [1.896869, 6.805873, 9.733686], [3.796203, 8.508355, 8.859301], [3.79583, 5.934123, 8.076654], [5.6834, 7.656972, 7.195779], [1.900081, 5.113055, 6.272757], [3.796, 6.829796, 5.641442], [3.791062, 0.844314, 15.009363], [5.697821, 2.519682, 16.188326], [3.802164, 4.249765, 16.846732], [3.798593, 1.685228, 17.723195], [5.697499, 3.418582, 18.609855], [5.697459, 0.868619, 19.394466], [5.697131, 1.689356, 0.836415], [7.597588, 3.434229, 1.730338], [7.596997, 0.842735, 2.621344], [5.698205, 2.575499, 3.264023], [5.696124, 8.516096, 4.429376], [5.695543, 2.53544, 13.821362], [7.596265, 4.254985, 13.187252], [3.79529, 1.707769, 12.277294], [5.694651, 3.43078, 11.386644], [5.695238, 0.859329, 10.615296], [3.795445, 2.559159, 9.732581], [5.694513, 4.256542, 8.846564], [5.697544, 1.686057, 8.071558], [7.596127, 3.414548, 7.180203], [3.795895, 0.863942, 6.288942], [5.690412, 2.587898, 5.636934], [5.696364, 5.090549, 15.007443], [7.593493, 6.776045, 16.189874], [5.697583, 8.495466, 16.840444], [5.697834, 5.943871, 17.727073], [7.594097, 7.657554, 18.62502], [7.595112, 5.103657, 19.437303], [7.597418, 5.94292, 0.843263], [1.882986, 7.649546, 1.776966], [1.886196, 5.114476, 2.639027], [7.596026, 6.805273, 3.270711], [7.596059, 4.27296, 4.433833], [7.594386, 6.781955, 13.822966], [1.895489, 8.502433, 13.193408], [5.694961, 5.955772, 12.277323], [7.59508, 7.679819, 11.387267], [7.595496, 5.107778, 10.614422], [5.694307, 6.80591, 9.733125], [7.595378, 8.503226, 8.843908], [7.595732, 5.926585, 8.09251], [1.909145, 7.656603, 7.196523], [5.692755, 5.11308, 6.272132], [7.595615, 6.852082, 5.636453]]}, "relaxed_by_dft_angstrom": {"symbols": ["Rh", "Rh", "Rh", "Rh", "Rh", "Rh", "Rh", "Rh", "Rh", "Rh", "Rh", "Rh", "Rh", "Rh", "Rh", "Rh", "Rh", "Rh", "Rh", "Rh", "Rh", "Rh", "Rh", "Rh", "Rh", "Rh", "Rh", "Rh", "Rh", "Rh", "Rh", "Rh", "Rh", "Rh", "Rh", "Rh", "Rh", "Rh", "Rh", "Rh", "Rh", "Rh", "Rh", "Rh", "Rh", "Rh", "Rh", "Rh", "Rh", "Rh", "Rh", "Rh", "Rh", "Rh", "Rh", "Rh", "Rh", "Rh", "Rh", "Rh", "Rh", "Rh", "Rh", "Rh", "Rh", "Rh", "Rh", "Rh", "Rh", "Rh", "Rh", "Rh", "Rh", "Rh", "Rh", "W", "Rh", "Rh", "Rh", "Rh", "Rh", "Rh", "Rh", "Rh", "Rh", "Rh", "Rh", "Rh"], "cell": [[7.5994, 0.0, 0.0], [0.0, 8.496387, 0.0], [1.89985, 0.849639, 19.427952]], "positions": [[7.603839, 0.843573, 15.006782], [1.897413, 2.518376, 16.200629], [7.591698, 4.249273, 16.848962], [7.60004, 1.684069, 17.722544], [1.897328, 3.422642, 18.625314], [9.49662, 0.854925, 19.451389], [1.893891, 1.687371, 0.835591], [3.797043, 3.37422, 1.721816], [3.797249, 0.847292, 2.584426], [1.898815, 2.578301, 3.262549], [1.900576, 8.517969, 4.428957], [1.895977, 2.535407, 13.826181], [3.795806, 4.252804, 13.195379], [7.595312, 1.705654, 12.279865], [1.896415, 3.428793, 11.387087], [1.8958, 0.857681, 10.614414], [7.595841, 2.5549, 9.729165], [1.89682, 4.254204, 8.844182], [1.895487, 1.683386, 8.074941], [3.79633, 3.405619, 7.18849], [7.596006, 0.869296, 6.277978], [1.904783, 2.583751, 5.637963], [1.895587, 5.086064, 15.016022], [3.800613, 6.775946, 16.191828], [1.896836, 8.492049, 16.861069], [1.897375, 5.927343, 17.689818], [3.800256, 7.658754, 18.628434], [3.798993, 5.102281, 19.440279], [3.796969, 5.937532, 0.847698], [5.714182, 7.654981, 1.779173], [5.710878, 5.115691, 2.637226], [3.797462, 6.828539, 3.280025], [3.796887, 4.262534, 4.451752], [3.796685, 6.781135, 13.825357], [5.695427, 8.503313, 13.196634], [1.896436, 5.9542, 12.28116], [3.796214, 7.678618, 11.391915], [3.795386, 5.106839, 10.618108], [1.897472, 6.806202, 9.731712], [3.796505, 8.504664, 8.856056], [3.796285, 5.930445, 8.079808], [5.683302, 7.659334, 7.184181], [1.897007, 5.111753, 6.267824], [3.79625, 6.815928, 5.64245], [3.788569, 0.843988, 15.010572], [5.696928, 2.51913, 16.19106], [3.801779, 4.249588, 16.848184], [3.793529, 1.683948, 17.722641], [5.696786, 3.421457, 18.613555], [5.696927, 0.867775, 19.391692], [5.700119, 1.687667, 0.835444], [7.596811, 3.441935, 1.731852], [7.596626, 0.84401, 2.636385], [5.695347, 2.578161, 3.2626], [5.693305, 8.517907, 4.428797], [5.695583, 2.535693, 13.824803], [7.596326, 4.255024, 13.18963], [3.796445, 1.70632, 12.279784], [5.695713, 3.430332, 11.38598], [5.696246, 0.858078, 10.615116], [3.796309, 2.558102, 9.734819], [5.696025, 4.254354, 8.844401], [5.697358, 1.683312, 8.07483], [7.596135, 3.416899, 7.172706], [3.796689, 0.861872, 6.281878], [5.688014, 2.584102, 5.637831], [5.696822, 5.089072, 15.003435], [7.593348, 6.774601, 16.191542], [5.697247, 8.493477, 16.839775], [5.696684, 5.943633, 17.728726], [7.593369, 7.658779, 18.627765], [7.594785, 5.102406, 19.440195], [7.596625, 5.9406, 0.843954], [1.880148, 7.655252, 1.779937], [1.883408, 5.115831, 2.637372], [7.596749, 6.808538, 3.260496], [7.5967, 4.283661, 4.435791], [7.59474, 6.783463, 13.823909], [1.896808, 8.502282, 13.19289], [5.69558, 5.954518, 12.279732], [7.595611, 7.678911, 11.386342], [7.596383, 5.106403, 10.616272], [5.694922, 6.805651, 9.731054], [7.595824, 8.499173, 8.842223], [7.596286, 5.922751, 8.092773], [1.909459, 7.659439, 7.184104], [5.695995, 5.112097, 6.267237], [7.596235, 6.853599, 5.623795]]}}, {"cell": "Σ5(210) tilt boundary with one W", "site": "in place of one Rh, 0.0 Å from site 1, with like sites only 2.37 Å apart, 10 neighbours at 2.36–2.82 Å and the next at 3.63", "energy_from_the_grain_eV": -0.004, "k_mesh": [4, 4, 2], "energy_eV": -568515.1282596237, "stress_GPa": [[2.2107, -0.0012, 0.0046], [-0.0012, 2.7736, 0.1621], [0.0046, 0.1621, -0.7919]], "total_site_moment_bohr_magnetons": 0.0, "start_made_by": "relaxation in the learned potential PET-OMat", "start_angstrom": {"symbols": ["Rh", "Rh", "Rh", "Rh", "Rh", "Rh", "Rh", "Rh", "Rh", "Rh", "Rh", "Rh", "Rh", "Rh", "Rh", "Rh", "Rh", "Rh", "Rh", "Rh", "Rh", "Rh", "Rh", "Rh", "Rh", "Rh", "Rh", "Rh", "Rh", "Rh", "Rh", "Rh", "Rh", "Rh", "Rh", "Rh", "Rh", "Rh", "Rh", "Rh", "Rh", "Rh", "Rh", "Rh", "Rh", "Rh", "Rh", "Rh", "Rh", "Rh", "Rh", "Rh", "Rh", "Rh", "Rh", "W", "Rh", "Rh", "Rh", "Rh", "Rh", "Rh", "Rh", "Rh", "Rh", "Rh", "Rh", "Rh", "Rh", "Rh", "Rh", "Rh", "Rh", "Rh", "Rh", "Rh", "Rh", "Rh", "Rh", "Rh", "Rh", "Rh", "Rh", "Rh", "Rh", "Rh", "Rh", "Rh"], "cell": [[7.5994, 0.0, 0.0], [0.0, 8.496387, 0.0], [1.89985, 0.849639, 19.427952]], "positions": [[7.598141, 0.844551, 14.988949], [1.898557, 2.52416, 16.199768], [7.600989, 4.242699, 16.859589], [7.611532, 1.684947, 17.734989], [1.898624, 3.410668, 18.628161], [9.498269, 0.847897, 19.457982], [1.897243, 1.687432, 0.838249], [3.798988, 3.415825, 1.740318], [3.798814, 0.854545, 2.607457], [1.899225, 2.577688, 3.263015], [1.898055, 8.514565, 4.450897], [1.894731, 2.536534, 13.835818], [3.805562, 4.240588, 13.223202], [7.576995, 1.717974, 12.313257], [1.894965, 3.43177, 11.394218], [1.895142, 0.840431, 10.566463], [7.59846, 2.561319, 9.729056], [1.895687, 4.252776, 8.849625], [1.895436, 1.689314, 8.06371], [3.793875, 3.407531, 7.177559], [7.594485, 0.861655, 6.264712], [1.895003, 2.583527, 5.629463], [1.895798, 5.099761, 15.014602], [3.792636, 6.765076, 16.195528], [1.898386, 8.491874, 16.873299], [1.898876, 5.936048, 17.727158], [3.7999, 7.658938, 18.623422], [3.797339, 5.099071, 19.445289], [3.798303, 5.939169, 0.833939], [5.698215, 7.662329, 1.7408], [5.699502, 5.104409, 2.607836], [3.798786, 6.823372, 3.264823], [3.797523, 4.264861, 4.444453], [3.794971, 6.784694, 13.822893], [5.694566, 8.518444, 13.211151], [1.894923, 6.004567, 12.245706], [3.794844, 7.678527, 11.387721], [3.790724, 5.104438, 10.608094], [1.89522, 6.803836, 9.717709], [3.795326, 8.509421, 8.848561], [3.792841, 5.933769, 8.06765], [5.69569, 7.660567, 7.18863], [1.896511, 5.110071, 6.265221], [3.794766, 6.831898, 5.633452], [3.791983, 0.845244, 14.987882], [5.698962, 2.496181, 16.195924], [3.795305, 4.243022, 16.860025], [3.785314, 1.6847, 17.733936], [5.697924, 3.419846, 18.644], [5.698286, 0.852928, 19.44262], [5.699209, 1.687864, 0.839475], [7.597648, 3.414551, 1.741524], [7.597905, 0.855542, 2.613503], [5.697662, 2.578803, 3.266292], [5.695516, 8.513124, 4.454187], [5.694642, 2.565106, 13.832297], [7.5845, 4.241219, 13.223831], [3.81309, 1.717817, 12.313046], [5.694641, 3.424822, 11.393103], [5.694677, 0.852771, 10.614389], [3.791087, 2.561296, 9.728521], [5.695077, 4.265264, 8.821866], [5.695324, 1.690096, 8.078015], [7.59754, 3.407706, 7.17803], [3.796383, 0.862148, 6.265119], [5.695661, 2.579133, 5.634754], [5.695009, 5.091563, 14.997789], [7.603824, 6.764207, 16.195823], [5.698329, 8.488333, 16.859907], [5.698192, 5.927796, 17.717765], [7.596975, 7.658908, 18.623388], [7.599449, 5.099178, 19.444943], [7.597975, 5.934866, 0.838244], [1.898924, 7.662145, 1.741147], [1.897442, 5.104395, 2.607837], [7.597691, 6.825327, 3.265669], [7.595596, 4.266383, 4.452298], [7.593748, 6.785512, 13.823154], [1.895569, 8.503909, 13.179123], [5.695178, 5.937591, 12.268341], [7.594154, 7.67907, 11.387575], [7.598747, 5.10418, 10.608376], [5.695045, 6.799896, 9.731327], [7.595181, 8.509442, 8.848517], [7.597415, 5.933823, 8.068128], [1.895949, 7.657881, 7.178715], [5.694725, 5.109544, 6.268453], [7.595546, 6.830764, 5.633752]]}, "relaxed_by_dft_angstrom": {"symbols": ["Rh", "Rh", "Rh", "Rh", "Rh", "Rh", "Rh", "Rh", "Rh", "Rh", "Rh", "Rh", "Rh", "Rh", "Rh", "Rh", "Rh", "Rh", "Rh", "Rh", "Rh", "Rh", "Rh", "Rh", "Rh", "Rh", "Rh", "Rh", "Rh", "Rh", "Rh", "Rh", "Rh", "Rh", "Rh", "Rh", "Rh", "Rh", "Rh", "Rh", "Rh", "Rh", "Rh", "Rh", "Rh", "Rh", "Rh", "Rh", "Rh", "Rh", "Rh", "Rh", "Rh", "Rh", "Rh", "W", "Rh", "Rh", "Rh", "Rh", "Rh", "Rh", "Rh", "Rh", "Rh", "Rh", "Rh", "Rh", "Rh", "Rh", "Rh", "Rh", "Rh", "Rh", "Rh", "Rh", "Rh", "Rh", "Rh", "Rh", "Rh", "Rh", "Rh", "Rh", "Rh", "Rh", "Rh", "Rh"], "cell": [[7.5994, 0.0, 0.0], [0.0, 8.496387, 0.0], [1.89985, 0.849639, 19.427952]], "positions": [[7.604141, 0.8413, 14.989841], [1.897913, 2.534501, 16.203209], [7.597871, 4.243642, 16.856101], [7.608204, 1.683319, 17.724025], [1.897548, 3.414419, 18.629923], [9.497047, 0.850211, 19.454509], [1.896118, 1.687146, 0.836727], [3.798164, 3.417555, 1.742315], [3.798239, 0.852742, 2.605615], [1.898332, 2.575154, 3.263483], [1.898722, 8.516539, 4.447928], [1.895738, 2.531415, 13.838581], [3.808284, 4.240487, 13.222675], [7.576178, 1.711968, 12.322162], [1.895911, 3.428487, 11.397685], [1.895858, 0.840836, 10.568302], [7.599861, 2.561357, 9.733609], [1.896541, 4.254579, 8.851577], [1.895782, 1.686501, 8.065666], [3.793172, 3.409509, 7.176579], [7.594902, 0.863356, 6.263323], [1.895403, 2.584945, 5.630862], [1.896436, 5.090707, 15.011628], [3.789766, 6.767194, 16.196895], [1.897403, 8.492381, 16.868142], [1.897518, 5.936685, 17.728517], [3.799, 7.661513, 18.624897], [3.79815, 5.099609, 19.44361], [3.796972, 5.938446, 0.832444], [5.6973, 7.664391, 1.740499], [5.698636, 5.103331, 2.607575], [3.798847, 6.821537, 3.266045], [3.796085, 4.26665, 4.443857], [3.791441, 6.78424, 13.822317], [5.695735, 8.516838, 13.224001], [1.895931, 5.998728, 12.258207], [3.801396, 7.68058, 11.386841], [3.791838, 5.104479, 10.611618], [1.895888, 6.802837, 9.719316], [3.799056, 8.50766, 8.846844], [3.795679, 5.93297, 8.07013], [5.696167, 7.663614, 7.18542], [1.8966, 5.110098, 6.264342], [3.792824, 6.834806, 5.63429], [3.788025, 0.841306, 14.989577], [5.696904, 2.49677, 16.181586], [3.796384, 4.243528, 16.856218], [3.786104, 1.683039, 17.723928], [5.697451, 3.422278, 18.642719], [5.69712, 0.855198, 19.441732], [5.698762, 1.687599, 0.836849], [7.596635, 3.415263, 1.741593], [7.596552, 0.855747, 2.61454], [5.697018, 2.576199, 3.266647], [5.695093, 8.516984, 4.453057], [5.695495, 2.562407, 13.822958], [7.582982, 4.240264, 13.222245], [3.815065, 1.712279, 12.321263], [5.695548, 3.428681, 11.394278], [5.695655, 0.859239, 10.618903], [3.791637, 2.561, 9.733268], [5.695549, 4.261978, 8.819938], [5.69642, 1.690722, 8.077682], [7.598733, 3.410048, 7.177236], [3.797145, 0.864385, 6.265023], [5.696384, 2.584364, 5.635043], [5.696486, 5.079671, 15.005724], [7.605327, 6.767396, 16.197296], [5.69714, 8.487441, 16.863726], [5.697241, 5.924549, 17.710323], [7.595536, 7.661741, 18.625263], [7.596549, 5.1, 19.444374], [7.597476, 5.934382, 0.839001], [1.897694, 7.663971, 1.740253], [1.89636, 5.102535, 2.607038], [7.595913, 6.825702, 3.266203], [7.597558, 4.266823, 4.451327], [7.598972, 6.783875, 13.822422], [1.895951, 8.509193, 13.169833], [5.69547, 5.931211, 12.273686], [7.589852, 7.680671, 11.387205], [7.599187, 5.104512, 10.611463], [5.695842, 6.798363, 9.731515], [7.592668, 8.507855, 8.847204], [7.596234, 5.933388, 8.07109], [1.896062, 7.661183, 7.177016], [5.695623, 5.112594, 6.262664], [7.599024, 6.831836, 5.633962]]}}, {"cell": "clean Σ9(221) tilt boundary", "k_mesh": [4, 4, 2], "energy_eV": -615856.3910071611, "stress_GPa": [[0.2942, -0.0, -0.0], [-0.0, -0.4854, -0.0], [-0.0, -0.0, -0.7075]], "total_site_moment_bohr_magnetons": 0.0, "start_made_by": "relaxation in the learned potential PET-OMat", "start_angstrom": {"symbols": ["Rh", "Rh", "Rh", "Rh", "Rh", "Rh", "Rh", "Rh", "Rh", "Rh", "Rh", "Rh", "Rh", "Rh", "Rh", "Rh", "Rh", "Rh", "Rh", "Rh", "Rh", "Rh", "Rh", "Rh", "Rh", "Rh", "Rh", "Rh", "Rh", "Rh", "Rh", "Rh", "Rh", "Rh", "Rh", "Rh", "Rh", "Rh", "Rh", "Rh", "Rh", "Rh", "Rh", "Rh", "Rh", "Rh", "Rh", "Rh", "Rh", "Rh", "Rh", "Rh", "Rh", "Rh", "Rh", "Rh", "Rh", "Rh", "Rh", "Rh", "Rh", "Rh", "Rh", "Rh", "Rh", "Rh", "Rh", "Rh", "Rh", "Rh", "Rh", "Rh", "Rh", "Rh", "Rh", "Rh", "Rh", "Rh", "Rh", "Rh", "Rh", "Rh", "Rh", "Rh", "Rh", "Rh", "Rh", "Rh", "Rh", "Rh", "Rh", "Rh", "Rh", "Rh", "Rh", "Rh"], "cell": [[8.060381, -0.0, -0.0], [-0.0, 8.060381, -0.0], [0.0, 0.0, 20.782022]], "positions": [[3.3586, 7.579174, 16.051456], [4.701997, 1.852554, 16.621307], [3.3586, 4.03587, 17.299337], [4.701997, 6.291034, 17.965432], [3.3586, 0.482644, 18.555604], [4.701997, 2.700612, 19.188815], [3.3586, 4.92499, 19.835748], [4.701997, 7.198304, 20.455529], [0.671807, 1.362302, 0.320441], [2.015203, 3.58027, 0.953652], [0.671807, 5.832261, 1.543824], [2.015203, 0.027043, 2.209919], [0.671807, 2.21036, 2.887949], [2.015203, 4.54412, 3.4578], [0.671807, 6.694467, 4.010562], [2.015203, 2.664277, 5.107683], [2.015203, 5.428828, 15.498694], [3.3586, 1.398637, 14.401573], [2.015203, 3.548984, 13.848811], [3.3586, 5.882744, 13.27896], [2.015203, 8.066061, 12.600929], [3.3586, 2.260843, 11.934835], [2.015203, 4.512834, 11.344663], [3.3586, 6.730802, 10.711452], [2.015203, 0.8948, 10.064519], [3.3586, 3.168114, 9.444737], [2.015203, 5.392493, 8.797804], [3.3586, 7.61046, 8.164593], [2.015203, 1.80207, 7.574421], [3.3586, 4.057234, 6.908327], [2.015203, 6.240551, 6.230296], [3.3586, 0.51393, 5.660445], [6.045394, 7.579174, 16.051456], [7.388791, 1.852554, 16.621307], [6.045394, 4.03587, 17.299337], [7.388791, 6.291034, 17.965432], [6.045394, 0.482644, 18.555604], [7.388791, 2.700612, 19.188815], [6.045394, 4.92499, 19.835748], [7.388791, 7.198304, 20.455529], [3.3586, 1.362302, 0.320441], [4.701997, 3.58027, 0.953652], [3.3586, 5.832261, 1.543824], [4.701997, 0.027043, 2.209919], [3.3586, 2.21036, 2.887949], [4.701997, 4.54412, 3.4578], [3.3586, 6.694467, 4.010562], [4.701997, 2.664277, 5.107683], [4.701997, 5.428828, 15.498694], [6.045394, 1.398637, 14.401573], [4.701997, 3.548984, 13.848811], [6.045394, 5.882744, 13.27896], [4.701997, 8.066061, 12.600929], [6.045394, 2.260843, 11.934835], [4.701997, 4.512834, 11.344663], [6.045394, 6.730802, 10.711452], [4.701997, 0.8948, 10.064519], [6.045394, 3.168114, 9.444737], [4.701997, 5.392493, 8.797804], [6.045394, 7.61046, 8.164593], [4.701997, 1.80207, 7.574421], [6.045394, 4.057234, 6.908327], [4.701997, 6.240551, 6.230296], [6.045394, 0.51393, 5.660445], [0.671807, 7.579174, 16.051456], [2.015203, 1.852554, 16.621307], [0.671807, 4.03587, 17.299337], [2.015203, 6.291034, 17.965432], [0.671807, 0.482644, 18.555604], [2.015203, 2.700612, 19.188815], [0.671807, 4.92499, 19.835748], [2.015203, 7.198304, 20.455529], [6.045394, 1.362302, 0.320441], [7.388791, 3.58027, 0.953652], [6.045394, 5.832261, 1.543824], [7.388791, 0.027043, 2.209919], [6.045394, 2.21036, 2.887949], [7.388791, 4.54412, 3.4578], [6.045394, 6.694467, 4.010562], [7.388791, 2.664277, 5.107683], [7.388791, 5.428828, 15.498694], [0.671807, 1.398637, 14.401573], [7.388791, 3.548984, 13.848811], [0.671807, 5.882744, 13.27896], [7.388791, 8.066061, 12.600929], [0.671807, 2.260843, 11.934835], [7.388791, 4.512834, 11.344663], [0.671807, 6.730802, 10.711452], [7.388791, 0.8948, 10.064519], [0.671807, 3.168114, 9.444737], [7.388791, 5.392493, 8.797804], [0.671807, 7.61046, 8.164593], [7.388791, 1.80207, 7.574421], [0.671807, 4.057234, 6.908327], [7.388791, 6.240551, 6.230296], [0.671807, 0.51393, 5.660445]]}, "relaxed_by_dft_angstrom": {"symbols": ["Rh", "Rh", "Rh", "Rh", "Rh", "Rh", "Rh", "Rh", "Rh", "Rh", "Rh", "Rh", "Rh", "Rh", "Rh", "Rh", "Rh", "Rh", "Rh", "Rh", "Rh", "Rh", "Rh", "Rh", "Rh", "Rh", "Rh", "Rh", "Rh", "Rh", "Rh", "Rh", "Rh", "Rh", "Rh", "Rh", "Rh", "Rh", "Rh", "Rh", "Rh", "Rh", "Rh", "Rh", "Rh", "Rh", "Rh", "Rh", "Rh", "Rh", "Rh", "Rh", "Rh", "Rh", "Rh", "Rh", "Rh", "Rh", "Rh", "Rh", "Rh", "Rh", "Rh", "Rh", "Rh", "Rh", "Rh", "Rh", "Rh", "Rh", "Rh", "Rh", "Rh", "Rh", "Rh", "Rh", "Rh", "Rh", "Rh", "Rh", "Rh", "Rh", "Rh", "Rh", "Rh", "Rh", "Rh", "Rh", "Rh", "Rh", "Rh", "Rh", "Rh", "Rh", "Rh", "Rh"], "cell": [[8.060381, 0.0, 0.0], [0.0, 8.060381, 0.0], [0.0, 0.0, 20.782022]], "positions": [[3.3586, 7.581341, 16.048625], [4.701997, 1.863163, 16.630248], [3.3586, 4.046292, 17.308897], [4.701997, 6.29341, 17.966564], [3.3586, 0.483321, 18.555436], [4.701997, 2.701338, 19.191984], [3.3586, 4.923671, 19.841101], [4.701997, 7.199623, 20.450177], [0.671807, 1.361575, 0.317271], [2.015203, 3.579593, 0.95382], [0.671807, 5.829884, 1.542692], [2.015203, 0.016621, 2.200359], [0.671807, 2.199751, 2.879008], [2.015203, 4.541954, 3.460631], [0.671807, 6.699629, 4.013869], [2.015203, 2.669439, 5.104376], [2.015203, 5.423666, 15.495387], [3.3586, 1.393475, 14.40488], [2.015203, 3.551151, 13.851642], [3.3586, 5.893353, 13.270019], [2.015203, 8.076483, 12.59137], [3.3586, 2.26322, 11.933703], [2.015203, 4.513511, 11.344831], [3.3586, 6.731529, 10.708282], [2.015203, 0.893481, 10.059166], [3.3586, 3.169433, 9.45009], [2.015203, 5.391766, 8.800973], [3.3586, 7.609784, 8.164425], [2.015203, 1.799694, 7.575553], [3.3586, 4.046812, 6.917886], [2.015203, 6.229941, 6.239237], [3.3586, 0.511763, 5.657614], [6.045394, 7.581341, 16.048625], [7.388791, 1.863163, 16.630248], [6.045394, 4.046292, 17.308897], [7.388791, 6.29341, 17.966564], [6.045394, 0.483321, 18.555436], [7.388791, 2.701338, 19.191984], [6.045394, 4.923671, 19.841101], [7.388791, 7.199623, 20.450177], [3.3586, 1.361575, 0.317271], [4.701997, 3.579593, 0.95382], [3.3586, 5.829884, 1.542692], [4.701997, 0.016621, 2.200359], [3.3586, 2.199751, 2.879008], [4.701997, 4.541954, 3.460631], [3.3586, 6.699629, 4.013869], [4.701997, 2.669439, 5.104376], [4.701997, 5.423666, 15.495387], [6.045394, 1.393475, 14.40488], [4.701997, 3.551151, 13.851642], [6.045394, 5.893353, 13.270019], [4.701997, 8.076483, 12.59137], [6.045394, 2.26322, 11.933703], [4.701997, 4.513511, 11.344831], [6.045394, 6.731529, 10.708282], [4.701997, 0.893481, 10.059166], [6.045394, 3.169433, 9.45009], [4.701997, 5.391766, 8.800973], [6.045394, 7.609784, 8.164425], [4.701997, 1.799694, 7.575553], [6.045394, 4.046812, 6.917886], [4.701997, 6.229941, 6.239237], [6.045394, 0.511763, 5.657614], [0.671807, 7.581341, 16.048625], [2.015203, 1.863163, 16.630248], [0.671807, 4.046292, 17.308897], [2.015203, 6.29341, 17.966564], [0.671807, 0.483321, 18.555436], [2.015203, 2.701338, 19.191984], [0.671807, 4.923671, 19.841101], [2.015203, 7.199623, 20.450177], [6.045394, 1.361575, 0.317271], [7.388791, 3.579593, 0.95382], [6.045394, 5.829884, 1.542692], [7.388791, 0.016621, 2.200359], [6.045394, 2.199751, 2.879008], [7.388791, 4.541954, 3.460631], [6.045394, 6.699629, 4.013869], [7.388791, 2.669439, 5.104376], [7.388791, 5.423666, 15.495387], [0.671807, 1.393475, 14.40488], [7.388791, 3.551151, 13.851642], [0.671807, 5.893353, 13.270019], [7.388791, 8.076483, 12.59137], [0.671807, 2.26322, 11.933703], [7.388791, 4.513511, 11.344831], [0.671807, 6.731529, 10.708282], [7.388791, 0.893481, 10.059166], [0.671807, 3.169433, 9.45009], [7.388791, 5.391766, 8.800973], [0.671807, 7.609784, 8.164425], [7.388791, 1.799694, 7.575553], [0.671807, 4.046812, 6.917886], [7.388791, 6.229941, 6.239237], [0.671807, 0.511763, 5.657614]]}}, {"cell": "Σ9(221) tilt boundary with one W", "site": "in place of one Rh, 0.0 Å from site 6, with like sites only 2.68 Å apart, 12 neighbours at 2.65–2.71 Å and the next at 3.78", "energy_from_the_grain_eV": -0.154, "k_mesh": [4, 4, 2], "energy_eV": -619839.6994978747, "stress_GPa": [[-0.0506, -0.0, -0.0], [-0.0, -0.8808, 0.0373], [-0.0, 0.0373, -0.9801]], "total_site_moment_bohr_magnetons": 0.0, "start_made_by": "relaxation in the learned potential PET-OMat", "start_angstrom": {"symbols": ["Rh", "Rh", "Rh", "Rh", "Rh", "Rh", "Rh", "Rh", "Rh", "Rh", "Rh", "Rh", "Rh", "Rh", "Rh", "Rh", "Rh", "Rh", "Rh", "Rh", "Rh", "Rh", "Rh", "Rh", "Rh", "Rh", "Rh", "Rh", "Rh", "Rh", "Rh", "Rh", "Rh", "Rh", "Rh", "Rh", "Rh", "Rh", "Rh", "Rh", "Rh", "Rh", "Rh", "Rh", "Rh", "Rh", "Rh", "Rh", "Rh", "Rh", "Rh", "Rh", "Rh", "Rh", "Rh", "Rh", "Rh", "Rh", "Rh", "Rh", "Rh", "Rh", "Rh", "Rh", "Rh", "Rh", "Rh", "Rh", "Rh", "Rh", "Rh", "W", "Rh", "Rh", "Rh", "Rh", "Rh", "Rh", "Rh", "Rh", "Rh", "Rh", "Rh", "Rh", "Rh", "Rh", "Rh", "Rh", "Rh", "Rh", "Rh", "Rh", "Rh", "Rh", "Rh", "Rh"], "cell": [[8.060381, 0.0, 0.0], [0.0, 8.060381, 0.0], [0.0, 0.0, 20.782022]], "positions": [[3.357187, 7.597439, 16.063462], [4.71398, 1.909983, 16.591661], [3.357049, 4.067847, 17.313603], [4.711631, 6.318947, 17.972044], [3.346718, 0.4954, 18.572214], [4.715306, 2.706188, 19.186935], [3.350214, 4.96083, 19.849711], [4.664895, 7.223999, 20.461867], [0.680486, 1.38412, 0.315256], [2.016148, 3.604595, 0.96174], [0.683626, 5.860529, 1.546846], [2.016148, 0.037595, 2.198068], [0.671527, 2.243192, 2.86418], [2.016148, 4.558944, 3.485072], [0.672767, 6.717289, 4.018126], [2.016148, 2.6428, 5.100972], [2.016148, 5.435458, 15.485459], [3.353722, 1.379753, 14.402477], [2.016148, 3.545912, 13.856302], [3.360884, 5.876044, 13.26251], [2.016148, 8.05963, 12.591544], [3.359874, 2.249435, 11.938589], [2.016148, 4.49733, 11.345006], [3.359414, 6.713067, 10.705818], [2.016148, 0.877648, 10.064175], [3.359677, 3.153504, 9.455374], [2.016148, 5.371398, 8.799035], [3.359512, 7.588566, 8.168981], [2.016148, 1.7846, 7.583585], [3.359133, 4.023492, 6.918678], [2.016148, 6.204489, 6.232139], [3.360032, 0.495853, 5.682367], [6.046338, 7.603236, 16.068921], [7.378696, 1.909983, 16.591661], [6.046338, 4.074983, 17.320066], [7.381045, 6.318947, 17.972044], [6.046338, 0.509383, 18.560751], [7.37737, 2.706188, 19.186935], [6.046338, 4.950599, 19.84706], [7.427782, 7.223999, 20.461867], [3.351809, 1.38412, 0.315256], [4.715729, 3.637202, 0.968466], [3.348669, 5.860529, 1.546846], [4.710741, 0.044156, 2.21192], [3.360768, 2.243192, 2.86418], [4.707411, 4.554602, 3.520157], [3.359528, 6.717289, 4.018126], [4.704712, 2.637403, 5.105554], [4.701972, 5.447097, 15.497021], [6.046338, 1.374352, 14.393253], [4.702521, 3.541429, 13.873985], [6.046338, 5.872828, 13.265785], [4.702548, 8.059929, 12.591627], [6.046338, 2.251459, 11.937104], [4.703084, 4.495912, 11.350054], [6.046338, 6.71324, 10.709391], [4.703168, 0.87694, 10.064655], [6.046338, 3.153748, 9.455119], [4.703047, 5.371621, 8.8006], [6.046338, 7.587646, 8.170179], [4.702546, 1.783655, 7.585827], [6.046338, 4.023338, 6.921388], [4.703878, 6.20115, 6.231592], [6.046338, 0.491907, 5.686407], [0.675108, 7.597439, 16.063462], [2.016148, 1.888843, 16.629668], [0.675246, 4.067847, 17.313603], [2.016148, 6.318697, 17.98221], [0.685577, 0.4954, 18.572214], [2.016148, 2.735906, 19.190849], [0.682082, 4.96083, 19.849711], [2.016148, 7.239668, 20.476487], [6.046338, 1.390388, 0.321214], [7.376947, 3.637202, 0.968466], [6.046338, 5.8547, 1.553183], [7.381935, 0.044156, 2.21192], [6.046338, 2.230742, 2.86733], [7.385265, 4.554602, 3.520157], [6.046338, 6.723821, 4.015344], [7.387964, 2.637403, 5.105554], [7.390704, 5.447097, 15.497021], [0.678573, 1.379753, 14.402477], [7.390155, 3.541429, 13.873985], [0.671411, 5.876044, 13.26251], [7.390128, 8.059929, 12.591627], [0.672421, 2.249435, 11.938589], [7.389592, 4.495912, 11.350054], [0.672881, 6.713067, 10.705818], [7.389508, 0.87694, 10.064655], [0.672618, 3.153504, 9.455374], [7.389629, 5.371621, 8.8006], [0.672784, 7.588566, 8.168981], [7.39013, 1.783655, 7.585827], [0.673162, 4.023492, 6.918678], [7.388798, 6.20115, 6.231592], [0.672263, 0.495853, 5.682367]]}, "relaxed_by_dft_angstrom": {"symbols": ["Rh", "Rh", "Rh", "Rh", "Rh", "Rh", "Rh", "Rh", "Rh", "Rh", "Rh", "Rh", "Rh", "Rh", "Rh", "Rh", "Rh", "Rh", "Rh", "Rh", "Rh", "Rh", "Rh", "Rh", "Rh", "Rh", "Rh", "Rh", "Rh", "Rh", "Rh", "Rh", "Rh", "Rh", "Rh", "Rh", "Rh", "Rh", "Rh", "Rh", "Rh", "Rh", "Rh", "Rh", "Rh", "Rh", "Rh", "Rh", "Rh", "Rh", "Rh", "Rh", "Rh", "Rh", "Rh", "Rh", "Rh", "Rh", "Rh", "Rh", "Rh", "Rh", "Rh", "Rh", "Rh", "Rh", "Rh", "Rh", "Rh", "Rh", "Rh", "W", "Rh", "Rh", "Rh", "Rh", "Rh", "Rh", "Rh", "Rh", "Rh", "Rh", "Rh", "Rh", "Rh", "Rh", "Rh", "Rh", "Rh", "Rh", "Rh", "Rh", "Rh", "Rh", "Rh", "Rh"], "cell": [[8.060381, 0.0, 0.0], [0.0, 8.060381, 0.0], [0.0, 0.0, 20.782022]], "positions": [[3.356446, 7.593799, 16.058672], [4.714193, 1.910609, 16.589656], [3.357358, 4.063504, 17.318419], [4.708774, 6.319985, 17.972796], [3.343862, 0.495113, 18.567501], [4.7169, 2.701583, 19.191003], [3.348133, 4.957496, 19.849859], [4.661177, 7.221025, 20.457537], [0.681575, 1.382633, 0.315431], [2.016148, 3.60282, 0.962398], [0.683082, 5.863293, 1.54309], [2.016148, 0.04079, 2.205433], [0.672465, 2.240819, 2.869702], [2.016148, 4.555202, 3.477436], [0.674114, 6.708992, 4.020887], [2.016148, 2.652845, 5.103778], [2.016148, 5.427172, 15.489874], [3.35397, 1.382494, 14.404706], [2.016148, 3.548788, 13.848302], [3.359615, 5.874662, 13.264554], [2.016148, 8.058489, 12.594777], [3.359895, 2.248659, 11.938206], [2.016148, 4.496829, 11.343573], [3.359319, 6.714186, 10.70786], [2.016148, 0.878413, 10.063939], [3.35996, 3.154002, 9.453782], [2.016148, 5.374419, 8.801229], [3.358762, 7.592907, 8.167906], [2.016148, 1.784789, 7.581855], [3.359135, 4.029428, 6.919706], [2.016148, 6.211043, 6.234978], [3.360987, 0.505087, 5.670011], [6.046338, 7.599761, 16.06693], [7.378483, 1.910609, 16.589656], [6.046338, 4.074783, 17.321999], [7.383902, 6.319985, 17.972796], [6.046338, 0.503768, 18.560691], [7.375776, 2.701583, 19.191003], [6.046338, 4.950254, 19.846085], [7.431499, 7.221025, 20.457537], [3.35072, 1.382633, 0.315431], [4.719124, 3.634598, 0.970499], [3.349213, 5.863293, 1.54309], [4.710831, 0.041133, 2.209056], [3.35983, 2.240819, 2.869702], [4.708486, 4.553105, 3.507825], [3.358181, 6.708992, 4.020887], [4.70538, 2.650275, 5.108363], [4.699696, 5.441445, 15.498177], [6.046338, 1.374184, 14.392269], [4.702145, 3.53914, 13.870582], [6.046338, 5.87287, 13.269893], [4.701912, 8.057366, 12.593102], [6.046338, 2.249832, 11.937479], [4.703697, 4.49565, 11.350031], [6.046338, 6.714087, 10.712202], [4.703284, 0.87701, 10.064863], [6.046338, 3.154722, 9.454302], [4.702909, 5.375275, 8.802147], [6.046338, 7.592339, 8.169589], [4.703512, 1.783544, 7.585636], [6.046338, 4.029583, 6.924002], [4.703953, 6.209048, 6.23777], [6.046338, 0.49957, 5.675386], [0.675849, 7.593799, 16.058672], [2.016148, 1.882941, 16.635595], [0.674937, 4.063504, 17.318419], [2.016148, 6.32338, 17.988671], [0.688433, 0.495113, 18.567501], [2.016148, 2.729384, 19.19658], [0.684162, 4.957496, 19.849859], [2.016148, 7.236783, 20.482299], [6.046338, 1.386412, 0.318303], [7.373552, 3.634598, 0.970499], [6.046338, 5.862768, 1.54974], [7.381846, 0.041133, 2.209056], [6.046338, 2.224681, 2.872547], [7.38419, 4.553105, 3.507825], [6.046338, 6.713597, 4.018312], [7.387296, 2.650275, 5.108363], [7.39298, 5.441445, 15.498177], [0.678325, 1.382494, 14.404706], [7.390531, 3.53914, 13.870582], [0.672681, 5.874662, 13.264554], [7.390764, 8.057366, 12.593102], [0.6724, 2.248659, 11.938206], [7.38898, 4.49565, 11.350031], [0.672977, 6.714186, 10.70786], [7.389393, 0.87701, 10.064863], [0.672336, 3.154002, 9.453782], [7.389767, 5.375275, 8.802147], [0.673534, 7.592907, 8.167906], [7.389165, 1.783544, 7.585636], [0.67316, 4.029428, 6.919706], [7.388723, 6.209048, 6.23777], [0.671308, 0.505087, 5.670011]]}}, {"cell": "Σ9(221) tilt boundary with one W", "site": "in place of one Rh, 0.0 Å from site 5, with like sites only 2.69 Å apart, 12 neighbours at 2.62–2.70 Å and the next at 3.75", "energy_from_the_grain_eV": 0.038, "k_mesh": [4, 4, 2], "energy_eV": -619839.5065221369, "stress_GPa": [[-0.1099, -0.0, -0.0], [-0.0, -0.9598, 0.0544], [-0.0, 0.0544, -1.0378]], "total_site_moment_bohr_magnetons": 0.0, "start_made_by": "relaxation in the learned potential PET-OMat", "start_angstrom": {"symbols": ["Rh", "Rh", "Rh", "Rh", "Rh", "Rh", "Rh", "Rh", "Rh", "Rh", "Rh", "Rh", "Rh", "Rh", "Rh", "Rh", "Rh", "Rh", "Rh", "Rh", "Rh", "Rh", "Rh", "Rh", "Rh", "Rh", "Rh", "Rh", "Rh", "Rh", "Rh", "Rh", "Rh", "Rh", "Rh", "Rh", "Rh", "Rh", "Rh", "Rh", "Rh", "Rh", "Rh", "Rh", "Rh", "Rh", "Rh", "Rh", "Rh", "Rh", "Rh", "Rh", "Rh", "Rh", "Rh", "Rh", "Rh", "Rh", "Rh", "Rh", "Rh", "Rh", "Rh", "Rh", "Rh", "Rh", "Rh", "W", "Rh", "Rh", "Rh", "Rh", "Rh", "Rh", "Rh", "Rh", "Rh", "Rh", "Rh", "Rh", "Rh", "Rh", "Rh", "Rh", "Rh", "Rh", "Rh", "Rh", "Rh", "Rh", "Rh", "Rh", "Rh", "Rh", "Rh", "Rh"], "cell": [[8.060381, 0.0, 0.0], [0.0, 8.060381, 0.0], [0.0, 0.0, 20.782022]], "positions": [[3.375486, 7.568047, 16.041186], [4.713236, 1.835774, 16.637367], [3.34913, 4.05862, 17.331577], [4.659576, 6.290768, 17.971548], [3.350261, 0.472254, 18.554054], [4.715419, 2.72502, 19.207403], [3.346171, 4.932198, 19.839901], [4.712111, 7.19578, 20.460383], [0.674978, 1.363628, 0.322731], [2.016147, 3.579202, 0.957969], [0.674912, 5.829189, 1.551183], [2.016147, 0.028458, 2.231447], [0.673556, 2.198612, 2.889362], [2.016147, 4.544414, 3.463912], [0.673515, 6.703622, 4.020976], [2.016147, 2.673811, 5.110904], [2.016147, 5.424199, 15.486221], [3.353655, 1.419092, 14.408198], [2.016147, 3.560005, 13.836097], [3.361449, 5.903093, 13.271843], [2.016147, 8.087304, 12.596073], [3.360919, 2.270383, 11.931621], [2.016147, 4.524581, 11.343171], [3.358961, 6.742015, 10.71227], [2.016147, 0.900687, 10.061471], [3.359728, 3.177139, 9.452], [2.016147, 5.399576, 8.804229], [3.359728, 7.616175, 8.168143], [2.016147, 1.806092, 7.579754], [3.359635, 4.052946, 6.9219], [2.016147, 6.235791, 6.245762], [3.359257, 0.515879, 5.663879], [6.046338, 7.58222, 16.06285], [7.37944, 1.835774, 16.637367], [6.046338, 4.043585, 17.320526], [7.4331, 6.290768, 17.971548], [6.046338, 0.480163, 18.567024], [7.377257, 2.72502, 19.207403], [6.046338, 4.922952, 19.851509], [7.380565, 7.19578, 20.460383], [3.357317, 1.363628, 0.322731], [4.710249, 3.566907, 0.984108], [3.357383, 5.829189, 1.551183], [4.699577, 0.016369, 2.203084], [3.358739, 2.198612, 2.889362], [4.70251, 4.54955, 3.476778], [3.35878, 6.703622, 4.020976], [4.702786, 2.671178, 5.111788], [4.709027, 5.413851, 15.503378], [6.046338, 1.405433, 14.405184], [4.705375, 3.562784, 13.84144], [6.046338, 5.904069, 13.27455], [4.702218, 8.087741, 12.597837], [6.046338, 2.27048, 11.933302], [4.703423, 4.523786, 11.343885], [6.046338, 6.741867, 10.71233], [4.702807, 0.900832, 10.062481], [6.046338, 3.176711, 9.451785], [4.703328, 5.39972, 8.804669], [6.046338, 7.616218, 8.168013], [4.70303, 1.805255, 7.580405], [6.046338, 4.052554, 6.921008], [4.703072, 6.234994, 6.243771], [6.046338, 0.516209, 5.662908], [0.656809, 7.568047, 16.041186], [2.016147, 1.864952, 16.628619], [0.683165, 4.05862, 17.331577], [2.016147, 6.315372, 17.9431], [0.682034, 0.472254, 18.554054], [2.016147, 2.691841, 19.1986], [0.686124, 4.932198, 19.839901], [2.016147, 7.193122, 20.440609], [6.046338, 1.357072, 0.318301], [7.382427, 3.566907, 0.984108], [6.046338, 5.827258, 1.551499], [7.393099, 0.016369, 2.203084], [6.046338, 2.2035, 2.888086], [7.390166, 4.54955, 3.476778], [6.046338, 6.706947, 4.020008], [7.38989, 2.671178, 5.111788], [7.383649, 5.413851, 15.503378], [0.67864, 1.419092, 14.408198], [7.387301, 3.562784, 13.84144], [0.670846, 5.903093, 13.271843], [7.390458, 8.087741, 12.597837], [0.671376, 2.270383, 11.931621], [7.389253, 4.523786, 11.343885], [0.673334, 6.742015, 10.71227], [7.389869, 0.900832, 10.062481], [0.672567, 3.177139, 9.452], [7.389348, 5.39972, 8.804669], [0.672567, 7.616175, 8.168143], [7.389646, 1.805255, 7.580405], [0.67266, 4.052946, 6.9219], [7.389604, 6.234994, 6.243771], [0.673038, 0.515879, 5.663879]]}, "relaxed_by_dft_angstrom": {"symbols": ["Rh", "Rh", "Rh", "Rh", "Rh", "Rh", "Rh", "Rh", "Rh", "Rh", "Rh", "Rh", "Rh", "Rh", "Rh", "Rh", "Rh", "Rh", "Rh", "Rh", "Rh", "Rh", "Rh", "Rh", "Rh", "Rh", "Rh", "Rh", "Rh", "Rh", "Rh", "Rh", "Rh", "Rh", "Rh", "Rh", "Rh", "Rh", "Rh", "Rh", "Rh", "Rh", "Rh", "Rh", "Rh", "Rh", "Rh", "Rh", "Rh", "Rh", "Rh", "Rh", "Rh", "Rh", "Rh", "Rh", "Rh", "Rh", "Rh", "Rh", "Rh", "Rh", "Rh", "Rh", "Rh", "Rh", "Rh", "W", "Rh", "Rh", "Rh", "Rh", "Rh", "Rh", "Rh", "Rh", "Rh", "Rh", "Rh", "Rh", "Rh", "Rh", "Rh", "Rh", "Rh", "Rh", "Rh", "Rh", "Rh", "Rh", "Rh", "Rh", "Rh", "Rh", "Rh", "Rh"], "cell": [[8.060381, 0.0, 0.0], [0.0, 8.060381, 0.0], [0.0, 0.0, 20.782022]], "positions": [[3.371621, 7.567267, 16.045887], [4.715432, 1.836965, 16.634188], [3.347993, 4.052614, 17.327763], [4.660544, 6.28989, 17.968535], [3.35301, 0.472641, 18.554431], [4.718036, 2.726618, 19.207766], [3.345734, 4.932136, 19.832801], [4.708325, 7.193712, 20.457665], [0.675365, 1.363128, 0.321931], [2.016147, 3.579807, 0.957933], [0.675886, 5.827805, 1.548942], [2.016147, 0.027016, 2.238258], [0.672665, 2.197585, 2.88996], [2.016147, 4.541403, 3.46001], [0.672261, 6.698434, 4.023115], [2.016147, 2.677684, 5.110849], [2.016147, 5.431961, 15.485925], [3.354685, 1.414026, 14.40711], [2.016147, 3.564561, 13.839513], [3.363624, 5.900153, 13.270859], [2.016147, 8.087405, 12.597347], [3.360778, 2.273798, 11.93472], [2.016147, 4.523687, 11.34531], [3.358162, 6.7421, 10.714312], [2.016147, 0.902673, 10.064049], [3.359446, 3.177759, 9.452087], [2.016147, 5.401897, 8.804215], [3.359635, 7.618715, 8.16931], [2.016147, 1.807465, 7.579341], [3.358742, 4.057153, 6.921781], [2.016147, 6.241631, 6.247045], [3.359356, 0.518871, 5.659641], [6.046338, 7.578898, 16.06017], [7.377243, 1.836965, 16.634188], [6.046338, 4.040339, 17.320574], [7.432132, 6.28989, 17.968535], [6.046338, 0.478064, 18.56457], [7.37464, 2.726618, 19.207766], [6.046338, 4.929506, 19.851321], [7.384351, 7.193712, 20.457665], [3.35693, 1.363128, 0.321931], [4.710251, 3.56477, 0.985409], [3.356409, 5.827805, 1.548942], [4.698358, 0.014556, 2.205738], [3.35963, 2.197585, 2.88996], [4.701967, 4.546719, 3.470727], [3.360034, 6.698434, 4.023115], [4.703896, 2.676911, 5.113347], [4.705585, 5.418501, 15.501804], [6.046338, 1.403896, 14.402858], [4.705642, 3.557434, 13.847709], [6.046338, 5.903624, 13.276389], [4.702755, 8.086263, 12.598033], [6.046338, 2.2723, 11.931184], [4.703933, 4.521793, 11.344897], [6.046338, 6.74027, 10.714972], [4.703358, 0.901378, 10.062511], [6.046338, 3.176808, 9.45112], [4.703911, 5.401157, 8.805252], [6.046338, 7.619712, 8.168641], [4.702165, 1.80673, 7.579623], [6.046338, 4.055681, 6.921963], [4.704123, 6.240196, 6.247651], [6.046338, 0.518724, 5.65806], [0.660674, 7.567267, 16.045887], [2.016147, 1.860647, 16.628937], [0.684301, 4.052614, 17.327763], [2.016147, 6.318764, 17.952186], [0.679285, 0.472641, 18.554431], [2.016147, 2.691862, 19.196828], [0.686561, 4.932136, 19.832801], [2.016147, 7.191136, 20.437275], [6.046338, 1.356006, 0.317716], [7.382425, 3.56477, 0.985409], [6.046338, 5.827544, 1.54805], [7.394318, 0.014556, 2.205738], [6.046338, 2.195532, 2.893954], [7.390709, 4.546719, 3.470727], [6.046338, 6.700989, 4.021543], [7.388779, 2.676911, 5.113347], [7.387091, 5.418501, 15.501804], [0.67761, 1.414026, 14.40711], [7.387033, 3.557434, 13.847709], [0.668671, 5.900153, 13.270859], [7.38992, 8.086263, 12.598033], [0.671517, 2.273798, 11.93472], [7.388743, 4.521793, 11.344897], [0.674133, 6.7421, 10.714312], [7.389318, 0.901378, 10.062511], [0.672849, 3.177759, 9.452087], [7.388765, 5.401157, 8.805252], [0.67266, 7.618715, 8.16931], [7.390511, 1.80673, 7.579623], [0.673553, 4.057153, 6.921781], [7.388553, 6.240196, 6.247651], [0.672938, 0.518871, 5.659641]]}}, {"cell": "Σ9(221) tilt boundary with one W", "site": "in place of one Rh, 0.0 Å from site 4, with like sites only 2.69 Å apart, 11 neighbours at 2.62–2.70 Å and the next at 3.72", "energy_from_the_grain_eV": 0.108, "k_mesh": [4, 4, 2], "energy_eV": -619839.4378464782, "stress_GPa": [[-0.1604, -0.0, -0.0], [-0.0, -0.9254, -0.1898], [-0.0, -0.1898, -0.9104]], "total_site_moment_bohr_magnetons": 0.0, "start_made_by": "relaxation in the learned potential PET-OMat", "start_angstrom": {"symbols": ["Rh", "Rh", "Rh", "Rh", "Rh", "Rh", "Rh", "Rh", "Rh", "Rh", "Rh", "Rh", "Rh", "Rh", "Rh", "Rh", "Rh", "Rh", "Rh", "Rh", "Rh", "Rh", "Rh", "Rh", "Rh", "Rh", "Rh", "Rh", "Rh", "Rh", "Rh", "Rh", "Rh", "Rh", "Rh", "Rh", "Rh", "Rh", "Rh", "Rh", "Rh", "Rh", "Rh", "Rh", "Rh", "Rh", "Rh", "Rh", "Rh", "Rh", "Rh", "Rh", "Rh", "Rh", "Rh", "Rh", "Rh", "Rh", "Rh", "Rh", "Rh", "Rh", "Rh", "Rh", "Rh", "Rh", "W", "Rh", "Rh", "Rh", "Rh", "Rh", "Rh", "Rh", "Rh", "Rh", "Rh", "Rh", "Rh", "Rh", "Rh", "Rh", "Rh", "Rh", "Rh", "Rh", "Rh", "Rh", "Rh", "Rh", "Rh", "Rh", "Rh", "Rh", "Rh", "Rh"], "cell": [[8.060381, 0.0, 0.0], [0.0, 8.060381, 0.0], [0.0, 0.0, 20.782022]], "positions": [[3.376111, 7.596257, 16.084507], [4.702941, 1.925306, 16.613415], [3.326337, 4.091435, 17.313498], [4.702941, 6.318252, 17.982593], [3.37318, 0.541064, 18.560662], [4.702941, 2.735338, 19.188048], [3.369536, 4.948699, 19.853851], [4.702941, 7.224675, 20.452945], [0.672751, 1.388884, 0.32023], [2.012057, 3.610025, 0.957444], [0.672751, 5.859162, 1.57578], [2.013733, 0.044445, 2.208365], [0.672751, 2.232214, 2.8715], [2.018459, 4.559545, 3.482863], [0.672751, 6.72126, 4.01714], [2.014627, 2.650822, 5.10471], [1.994812, 5.480199, 15.485574], [3.362695, 1.353946, 14.405223], [2.013315, 3.524395, 13.897909], [3.365612, 5.844944, 13.240968], [2.018031, 8.045641, 12.589098], [3.359571, 2.243904, 11.948093], [2.015214, 4.481664, 11.349634], [3.360837, 6.704777, 10.705575], [2.016228, 0.874233, 10.066248], [3.359884, 3.147693, 9.456302], [2.016038, 5.369378, 8.79999], [3.359813, 7.589297, 8.170648], [2.016253, 1.782095, 7.582256], [3.358979, 4.026645, 6.920509], [2.016482, 6.209491, 6.236433], [3.360083, 0.500948, 5.676296], [6.029771, 7.596257, 16.084507], [7.405341, 1.926133, 16.60883], [6.079546, 4.091435, 17.313498], [7.398626, 6.313657, 17.974496], [6.032703, 0.541064, 18.560662], [7.399998, 2.741015, 19.184396], [6.036346, 4.948699, 19.853851], [7.391382, 7.229535, 20.455884], [3.368206, 1.380622, 0.337505], [4.702941, 3.606359, 0.959606], [3.356449, 5.852727, 1.549137], [4.702941, 0.043283, 2.206256], [3.359732, 2.231126, 2.877895], [4.702941, 4.560437, 3.482735], [3.36204, 6.722449, 4.013515], [4.702941, 2.652738, 5.105577], [4.702941, 5.461924, 15.493298], [6.043188, 1.353946, 14.405223], [4.702941, 3.528631, 13.898069], [6.04027, 5.844944, 13.240968], [4.702941, 8.046533, 12.590973], [6.046311, 2.243904, 11.948093], [4.702941, 4.480192, 11.344865], [6.045045, 6.704777, 10.705575], [4.702941, 0.87468, 10.067538], [6.045999, 3.147693, 9.456302], [4.702941, 5.368821, 8.797776], [6.04607, 7.589297, 8.170648], [4.702941, 1.782558, 7.583278], [6.046903, 4.026645, 6.920509], [4.702941, 6.208121, 6.233623], [6.045799, 0.500948, 5.676296], [0.672751, 7.627118, 16.088281], [2.000542, 1.926133, 16.60883], [0.672751, 4.081198, 17.311524], [2.007256, 6.313657, 17.974496], [0.672751, 0.515354, 18.565838], [2.005884, 2.741015, 19.184396], [0.672751, 4.941333, 19.813603], [2.0145, 7.229535, 20.455884], [6.037677, 1.380622, 0.337505], [7.393825, 3.610025, 0.957444], [6.049433, 5.852727, 1.549137], [7.392149, 0.044445, 2.208365], [6.04615, 2.231126, 2.877895], [7.387423, 4.559545, 3.482863], [6.043842, 6.722449, 4.013515], [7.391255, 2.650822, 5.10471], [7.411071, 5.480199, 15.485574], [0.672751, 1.351203, 14.387893], [7.392567, 3.524395, 13.897909], [0.672751, 5.856268, 13.243649], [7.387851, 8.045641, 12.589098], [0.672751, 2.24443, 11.942312], [7.390668, 4.481664, 11.349634], [0.672751, 6.706051, 10.70359], [7.389654, 0.874233, 10.066248], [0.672751, 3.148234, 9.453738], [7.389845, 5.369378, 8.79999], [0.672751, 7.589853, 8.170031], [7.389629, 1.782095, 7.582256], [0.672751, 4.027205, 6.920109], [7.3894, 6.209491, 6.236433], [0.672751, 0.497812, 5.676714]]}, "relaxed_by_dft_angstrom": {"symbols": ["Rh", "Rh", "Rh", "Rh", "Rh", "Rh", "Rh", "Rh", "Rh", "Rh", "Rh", "Rh", "Rh", "Rh", "Rh", "Rh", "Rh", "Rh", "Rh", "Rh", "Rh", "Rh", "Rh", "Rh", "Rh", "Rh", "Rh", "Rh", "Rh", "Rh", "Rh", "Rh", "Rh", "Rh", "Rh", "Rh", "Rh", "Rh", "Rh", "Rh", "Rh", "Rh", "Rh", "Rh", "Rh", "Rh", "Rh", "Rh", "Rh", "Rh", "Rh", "Rh", "Rh", "Rh", "Rh", "Rh", "Rh", "Rh", "Rh", "Rh", "Rh", "Rh", "Rh", "Rh", "Rh", "Rh", "W", "Rh", "Rh", "Rh", "Rh", "Rh", "Rh", "Rh", "Rh", "Rh", "Rh", "Rh", "Rh", "Rh", "Rh", "Rh", "Rh", "Rh", "Rh", "Rh", "Rh", "Rh", "Rh", "Rh", "Rh", "Rh", "Rh", "Rh", "Rh", "Rh"], "cell": [[8.060381, 0.0, 0.0], [0.0, 8.060381, 0.0], [0.0, 0.0, 20.782022]], "positions": [[3.37791, 7.585002, 16.067696], [4.702941, 1.906122, 16.630086], [3.3257, 4.080358, 17.313461], [4.702941, 6.316096, 17.976522], [3.374651, 0.529666, 18.560751], [4.702941, 2.731054, 19.190623], [3.365908, 4.947751, 19.843757], [4.702941, 7.217264, 20.455903], [0.672751, 1.38649, 0.323182], [2.011383, 3.606304, 0.951947], [0.672751, 5.857509, 1.579741], [2.013465, 0.042304, 2.210669], [0.672751, 2.234258, 2.872935], [2.017298, 4.556021, 3.475633], [0.672751, 6.72163, 4.019759], [2.014503, 2.656939, 5.106591], [1.989712, 5.462218, 15.493314], [3.36602, 1.373597, 14.412441], [2.011196, 3.531287, 13.875965], [3.365361, 5.856586, 13.250366], [2.018782, 8.052322, 12.596209], [3.360426, 2.24463, 11.946665], [2.015509, 4.491214, 11.350987], [3.360338, 6.711188, 10.711486], [2.016167, 0.876856, 10.065756], [3.359383, 3.150261, 9.456256], [2.015938, 5.373195, 8.805359], [3.359963, 7.592683, 8.170911], [2.016401, 1.783541, 7.582715], [3.35811, 4.032268, 6.922416], [2.016482, 6.212299, 6.239305], [3.359582, 0.505968, 5.670536], [6.027972, 7.585002, 16.067696], [7.408276, 1.912739, 16.61936], [6.080183, 4.080358, 17.313461], [7.40095, 6.31681, 17.970433], [6.031231, 0.529666, 18.560751], [7.399404, 2.73382, 19.185103], [6.039974, 4.947751, 19.843757], [7.394073, 7.224989, 20.455579], [3.370308, 1.37648, 0.339613], [4.702941, 3.604166, 0.956999], [3.354418, 5.848124, 1.547744], [4.702941, 0.037768, 2.210592], [3.358826, 2.229592, 2.8803], [4.702941, 4.557932, 3.476256], [3.363274, 6.717561, 4.015323], [4.702941, 2.661329, 5.108882], [4.702941, 5.443219, 15.499668], [6.039862, 1.373597, 14.412441], [4.702941, 3.541106, 13.869716], [6.040522, 5.856586, 13.250366], [4.702941, 8.052013, 12.598075], [6.045456, 2.24463, 11.946665], [4.702941, 4.488057, 11.341639], [6.045545, 6.711188, 10.711486], [4.702941, 0.874832, 10.065209], [6.046499, 3.150261, 9.456256], [4.702941, 5.372905, 8.801959], [6.045919, 7.592683, 8.170911], [4.702941, 1.785398, 7.583352], [6.047773, 4.032268, 6.922416], [4.702941, 6.212173, 6.236786], [6.046301, 0.505968, 5.670536], [0.672751, 7.620394, 16.068906], [1.997607, 1.912739, 16.61936], [0.672751, 4.064232, 17.309206], [2.004932, 6.31681, 17.970433], [0.672751, 0.510697, 18.564616], [2.006478, 2.73382, 19.185103], [0.672751, 4.939001, 19.806375], [2.011809, 7.224989, 20.455579], [6.035575, 1.37648, 0.339613], [7.394499, 3.606304, 0.951947], [6.051464, 5.848124, 1.547744], [7.392417, 0.042304, 2.210669], [6.047056, 2.229592, 2.8803], [7.388585, 4.556021, 3.475633], [6.042608, 6.717561, 4.015323], [7.391379, 2.656939, 5.106591], [7.41617, 5.462218, 15.493314], [0.672751, 1.372628, 14.39123], [7.394686, 3.531287, 13.875965], [0.672751, 5.870454, 13.259744], [7.3871, 8.052322, 12.596209], [0.672751, 2.244306, 11.93965], [7.390374, 4.491214, 11.350987], [0.672751, 6.713426, 10.709406], [7.389716, 0.876856, 10.065756], [0.672751, 3.15129, 9.453768], [7.389944, 5.373195, 8.805359], [0.672751, 7.593039, 8.171742], [7.389482, 1.783541, 7.582715], [0.672751, 4.032287, 6.922345], [7.3894, 6.212299, 6.239305], [0.672751, 0.500823, 5.674989]]}}, {"cell": "clean Σ5(100) twist boundary", "k_mesh": [4, 4, 2], "energy_eV": -641516.1895458375, "stress_GPa": [[0.8023, 0.0, -0.0], [0.0, 0.8023, -0.0], [-0.0, -0.0, -0.1472]], "total_site_moment_bohr_magnetons": 0.0, "start_made_by": "relaxation in the learned potential PET-OMat", "start_angstrom": {"symbols": ["Rh", "Rh", "Rh", "Rh", "Rh", "Rh", "Rh", "Rh", "Rh", "Rh", "Rh", "Rh", "Rh", "Rh", "Rh", "Rh", "Rh", "Rh", "Rh", "Rh", "Rh", "Rh", "Rh", "Rh", "Rh", "Rh", "Rh", "Rh", "Rh", "Rh", "Rh", "Rh", "Rh", "Rh", "Rh", "Rh", "Rh", "Rh", "Rh", "Rh", "Rh", "Rh", "Rh", "Rh", "Rh", "Rh", "Rh", "Rh", "Rh", "Rh", "Rh", "Rh", "Rh", "Rh", "Rh", "Rh", "Rh", "Rh", "Rh", "Rh", "Rh", "Rh", "Rh", "Rh", "Rh", "Rh", "Rh", "Rh", "Rh", "Rh", "Rh", "Rh", "Rh", "Rh", "Rh", "Rh", "Rh", "Rh", "Rh", "Rh", "Rh", "Rh", "Rh", "Rh", "Rh", "Rh", "Rh", "Rh", "Rh", "Rh", "Rh", "Rh", "Rh", "Rh", "Rh", "Rh", "Rh", "Rh", "Rh", "Rh"], "cell": [[8.060381, -2.686794, 0.0], [2.686794, 8.060381, 0.0], [0.0, 0.0, 19.503282]], "positions": [[8.083359, 2.701958, 15.791338], [2.668111, 2.695696, 15.791338], [2.692072, 5.36479, 15.791338], [8.062528, -2.67476, 15.519738], [8.059397, 0.032864, 15.791338], [9.422802, 4.045449, 17.599945], [4.035563, 4.025347, 17.599945], [6.715907, 1.372307, 17.599945], [1.328668, 1.352205, 17.599945], [1.345544, 4.042224, 17.627482], [0.002148, 0.012033, 0.010569], [8.048191, 0.004111, 0.010569], [8.054606, 2.713164, 0.010569], [2.696864, 2.68449, 0.010569], [2.703279, 5.393543, 0.010569], [1.328668, 1.352205, 1.924476], [1.345544, 4.042224, 1.896938], [9.422802, 4.045449, 1.924476], [4.035563, 4.025347, 1.924476], [6.715907, 1.372307, 1.924476], [2.668111, 2.695696, 3.733082], [2.692072, 5.36479, 3.733082], [5.375735, 2.698827, 4.004682], [8.059397, 0.032864, 3.733082], [8.083359, 2.701958, 3.733082], [2.972624, 6.206444, 13.484723], [7.778846, -0.80879, 13.484723], [7.241705, 2.98251, 13.484723], [9.405925, 1.35543, 13.756323], [3.509765, 2.415144, 13.484723], [7.537876, 1.098317, 11.676117], [1.602657, 2.174174, 11.676117], [9.148812, 3.22348, 11.676117], [3.213594, 4.299337, 11.676117], [5.375735, 2.698827, 11.64858], [9.405925, 1.35543, 9.76221], [3.480039, 2.423431, 9.76221], [2.964337, 6.176718, 9.76221], [7.787133, -0.779064, 9.76221], [7.271431, 2.974223, 9.76221], [3.213594, 4.299337, 7.848304], [8.062528, -2.67476, 7.875841], [7.537876, 1.098317, 7.848304], [1.602657, 2.174174, 7.848304], [9.148812, 3.22348, 7.848304], [7.778846, -0.80879, 6.039697], [7.241705, 2.98251, 6.039697], [9.405925, 1.35543, 5.768097], [3.509765, 2.415144, 6.039697], [2.972624, 6.206444, 6.039697], [2.709772, 0.015165, 15.791338], [8.041698, 5.382489, 15.791338], [5.378866, -0.008797, 15.791338], [5.375735, 2.698827, 15.519738], [5.372603, 5.406451, 15.791338], [4.049214, 1.358655, 17.599945], [6.722357, -1.34824, 17.599945], [4.029113, 6.745894, 17.599945], [6.702255, 4.038999, 17.599945], [4.032338, -1.331364, 17.627482], [5.375735, 2.698827, 0.010569], [5.361397, 5.377698, 0.010569], [2.681018, 0.026371, 0.010569], [8.070451, 5.371283, 0.010569], [5.390072, 0.019956, 0.010569], [6.702255, 4.038999, 1.924476], [4.032338, -1.331364, 1.896938], [4.049214, 1.358655, 1.924476], [6.722357, -1.34824, 1.924476], [4.029113, 6.745894, 1.924476], [8.041698, 5.382489, 3.733082], [5.378866, -0.008797, 3.733082], [8.062528, -2.67476, 4.004682], [5.372603, 5.406451, 3.733082], [2.709772, 0.015165, 3.733082], [5.659418, 0.832857, 13.484723], [5.092052, 4.564797, 13.484723], [1.868117, 0.295716, 13.484723], [4.032338, -1.331364, 13.756323], [8.883352, 5.101938, 13.484723], [4.851082, 6.471904, 11.676117], [6.976245, 4.860968, 11.676117], [3.775225, 0.536686, 11.676117], [5.900388, -1.07425, 11.676117], [8.062528, -2.67476, 11.64858], [4.032338, -1.331364, 9.76221], [8.853626, 5.110225, 9.76221], [5.65113, 0.803131, 9.76221], [5.100339, 4.594523, 9.76221], [1.897844, 0.287429, 9.76221], [5.900388, -1.07425, 7.848304], [5.375735, 2.698827, 7.875841], [4.851082, 6.471904, 7.848304], [6.976245, 4.860968, 7.848304], [3.775225, 0.536686, 7.848304], [5.092052, 4.564797, 6.039697], [1.868117, 0.295716, 6.039697], [4.032338, -1.331364, 5.768097], [8.883352, 5.101938, 6.039697], [5.659418, 0.832857, 6.039697]]}, "relaxed_by_dft_angstrom": {"symbols": ["Rh", "Rh", "Rh", "Rh", "Rh", "Rh", "Rh", "Rh", "Rh", "Rh", "Rh", "Rh", "Rh", "Rh", "Rh", "Rh", "Rh", "Rh", "Rh", "Rh", "Rh", "Rh", "Rh", "Rh", "Rh", "Rh", "Rh", "Rh", "Rh", "Rh", "Rh", "Rh", "Rh", "Rh", "Rh", "Rh", "Rh", "Rh", "Rh", "Rh", "Rh", "Rh", "Rh", "Rh", "Rh", "Rh", "Rh", "Rh", "Rh", "Rh", "Rh", "Rh", "Rh", "Rh", "Rh", "Rh", "Rh", "Rh", "Rh", "Rh", "Rh", "Rh", "Rh", "Rh", "Rh", "Rh", "Rh", "Rh", "Rh", "Rh", "Rh", "Rh", "Rh", "Rh", "Rh", "Rh", "Rh", "Rh", "Rh", "Rh", "Rh", "Rh", "Rh", "Rh", "Rh", "Rh", "Rh", "Rh", "Rh", "Rh", "Rh", "Rh", "Rh", "Rh", "Rh", "Rh", "Rh", "Rh", "Rh", "Rh"], "cell": [[8.060381, -2.686794, 0.0], [2.686794, 8.060381, 0.0], [0.0, 0.0, 19.503282]], "positions": [[8.09272, 2.694908, 15.78222], [2.65875, 2.702746, 15.78222], [2.685023, 5.35543, 15.78222], [8.062528, -2.674761, 15.528626], [8.066447, 0.042224, 15.78222], [9.417969, 4.045945, 17.601695], [4.03606, 4.030181, 17.601695], [6.71541, 1.367473, 17.601695], [1.333501, 1.351709, 17.601695], [1.345544, 4.042224, 17.639641], [0.002147, 0.012033, 0.010569], [8.04953, 7.3e-05, 0.010569], [8.050569, 2.711825, 0.010569], [2.700901, 2.685829, 0.010569], [2.701939, 5.397581, 0.010569], [1.333501, 1.351709, 1.922726], [1.345544, 4.042224, 1.884779], [9.417969, 4.045945, 1.922726], [4.03606, 4.030181, 1.922726], [6.71541, 1.367473, 1.922726], [2.65875, 2.702746, 3.7422], [2.685023, 5.35543, 3.7422], [5.375735, 2.698827, 3.995795], [8.066447, 0.042224, 3.7422], [8.09272, 2.694908, 3.7422], [2.9726, 6.218163, 13.493841], [7.778869, -0.820509, 13.493841], [7.229986, 2.982486, 13.493841], [9.405925, 1.35543, 13.747436], [3.521483, 2.415168, 13.493841], [7.535373, 1.094152, 11.674367], [1.606822, 2.171672, 11.674367], [9.144648, 3.225982, 11.674367], [3.216097, 4.303502, 11.674367], [5.375735, 2.698827, 11.63642], [9.405925, 1.35543, 9.76221], [3.477612, 2.426925, 9.76221], [2.960843, 6.174292, 9.76221], [7.790626, -0.776638, 9.76221], [7.273857, 2.970729, 9.76221], [3.216097, 4.303502, 7.850054], [8.062528, -2.674761, 7.888], [7.535373, 1.094152, 7.850054], [1.606822, 2.171672, 7.850054], [9.144648, 3.225982, 7.850054], [7.778869, -0.820509, 6.030579], [7.229986, 2.982486, 6.030579], [9.405925, 1.35543, 5.776985], [3.521483, 2.415168, 6.030579], [2.9726, 6.218163, 6.030579], [2.719132, 0.008115, 15.78222], [8.032337, 5.389539, 15.78222], [5.371816, -0.018158, 15.78222], [5.375735, 2.698827, 15.528626], [5.379654, 5.415812, 15.78222], [4.044381, 1.359152, 17.601695], [6.722853, -1.343407, 17.601695], [4.028616, 6.741061, 17.601695], [6.707088, 4.038502, 17.601695], [4.032338, -1.331364, 17.639641], [5.375735, 2.698827, 0.010569], [5.362737, 5.373661, 0.010569], [2.676981, 0.025032, 0.010569], [8.074489, 5.372622, 0.010569], [5.388733, 0.023993, 0.010569], [6.707088, 4.038502, 1.922726], [4.032338, -1.331364, 1.884779], [4.044381, 1.359152, 1.922726], [6.722853, -1.343407, 1.922726], [4.028616, 6.741061, 1.922726], [8.032337, 5.389539, 3.7422], [5.371816, -0.018158, 3.7422], [8.062528, -2.674761, 3.995795], [5.379654, 5.415812, 3.7422], [2.719132, 0.008115, 3.7422], [5.659394, 0.844576, 13.493841], [5.092076, 4.553078, 13.493841], [1.856399, 0.295693, 13.493841], [4.032338, -1.331364, 13.747436], [8.895071, 5.101961, 13.493841], [4.84858, 6.46774, 11.674367], [6.98041, 4.858465, 11.674367], [3.77106, 0.539189, 11.674367], [5.90289, -1.070086, 11.674367], [8.062528, -2.674761, 11.63642], [4.032338, -1.331364, 9.76221], [8.8512, 5.113719, 9.76221], [5.647637, 0.800705, 9.76221], [5.103833, 4.596949, 9.76221], [1.90027, 0.283935, 9.76221], [5.90289, -1.070086, 7.850054], [5.375735, 2.698827, 7.888], [4.84858, 6.46774, 7.850054], [6.98041, 4.858465, 7.850054], [3.77106, 0.539189, 7.850054], [5.092076, 4.553078, 6.030579], [1.856399, 0.295693, 6.030579], [4.032338, -1.331364, 5.776985], [8.895071, 5.101961, 6.030579], [5.659394, 0.844576, 6.030579]]}}, {"cell": "Σ5(100) twist boundary with one W", "site": "in place of one Rh, 0.1 Å from site 3, with like sites only 2.67 Å apart, 12 neighbours at 2.61–2.73 Å and the next at 3.76", "energy_from_the_grain_eV": -0.182, "k_mesh": [4, 4, 2], "energy_eV": -645499.5263766437, "stress_GPa": [[0.4215, 0.0174, 0.0405], [0.0174, 0.3762, -0.1666], [0.0405, -0.1666, -0.3515]], "total_site_moment_bohr_magnetons": 0.0, "start_made_by": "relaxation in the learned potential PET-OMat", "start_angstrom": {"symbols": ["Rh", "Rh", "Rh", "Rh", "Rh", "Rh", "Rh", "Rh", "Rh", "Rh", "Rh", "Rh", "Rh", "Rh", "Rh", "Rh", "Rh", "W", "Rh", "Rh", "Rh", "Rh", "Rh", "Rh", "Rh", "Rh", "Rh", "Rh", "Rh", "Rh", "Rh", "Rh", "Rh", "Rh", "Rh", "Rh", "Rh", "Rh", "Rh", "Rh", "Rh", "Rh", "Rh", "Rh", "Rh", "Rh", "Rh", "Rh", "Rh", "Rh", "Rh", "Rh", "Rh", "Rh", "Rh", "Rh", "Rh", "Rh", "Rh", "Rh", "Rh", "Rh", "Rh", "Rh", "Rh", "Rh", "Rh", "Rh", "Rh", "Rh", "Rh", "Rh", "Rh", "Rh", "Rh", "Rh", "Rh", "Rh", "Rh", "Rh", "Rh", "Rh", "Rh", "Rh", "Rh", "Rh", "Rh", "Rh", "Rh", "Rh", "Rh", "Rh", "Rh", "Rh", "Rh", "Rh", "Rh", "Rh", "Rh", "Rh"], "cell": [[8.060381, -2.686794, 0.0], [2.686794, 8.060381, 0.0], [0.0, 0.0, 19.503282]], "positions": [[8.097951, 2.681881, 15.786022], [2.659233, 2.68392, 15.7827], [2.694593, 5.341, 15.780885], [8.06711, -2.681412, 15.536692], [8.074135, 0.031894, 15.78599], [9.426282, 4.033163, 17.594236], [4.057055, 4.00536, 17.590516], [6.711777, 1.343132, 17.592196], [1.347286, 1.349025, 17.598074], [1.354715, 4.030759, 17.644489], [0.003664, -0.01417, 0.018322], [8.056625, -0.013314, 0.016078], [8.071349, 2.708933, 0.027067], [2.707366, 2.667466, 0.013262], [2.697761, 5.389424, 0.025835], [1.344207, 1.314676, 1.92318], [1.351167, 4.04251, 1.885487], [9.428536, 4.019231, 1.980378], [4.028838, 4.009602, 1.930697], [6.716658, 1.367819, 1.924475], [2.653938, 2.668291, 3.744469], [2.696345, 5.318846, 3.764298], [5.373631, 2.704973, 4.001592], [8.077157, 0.014815, 3.732401], [8.081792, 2.645871, 3.748037], [2.966385, 6.237622, 13.498697], [7.772042, -0.802461, 13.495117], [7.224764, 3.003277, 13.502866], [9.403184, 1.369329, 13.749099], [3.517931, 2.437925, 13.492093], [7.529176, 1.11505, 11.679454], [1.601988, 2.193159, 11.679314], [9.139013, 3.246928, 11.679121], [3.20919, 4.325285, 11.67824], [5.372058, 2.721556, 11.640057], [9.399299, 1.379847, 9.767305], [3.472031, 2.449478, 9.766626], [2.955434, 6.198885, 9.767108], [7.784996, -0.751554, 9.7674], [7.269059, 2.991789, 9.766597], [3.208158, 4.327515, 7.855226], [8.057773, -2.645872, 7.892365], [7.528158, 1.118214, 7.853687], [1.600355, 2.196697, 7.85421], [9.138823, 3.250258, 7.854617], [7.7724, -0.798175, 6.035222], [7.222695, 3.020042, 6.041303], [9.396132, 1.371598, 5.784132], [3.51806, 2.442058, 6.039242], [2.963721, 6.246317, 6.040078], [2.726226, -0.010243, 15.783817], [8.037723, 5.377498, 15.78677], [5.380968, -0.028379, 15.778685], [5.376025, 2.695494, 15.532176], [5.387411, 5.403304, 15.786088], [4.04773, 1.344095, 17.60474], [6.731188, -1.357022, 17.605919], [4.034471, 6.724779, 17.607327], [6.717525, 4.022361, 17.607669], [4.027865, -1.336561, 17.634506], [5.382954, 2.684261, 0.010431], [5.367009, 5.358692, 0.015861], [2.686649, 0.00346, 0.01535], [8.091475, 5.350113, 0.014164], [5.400248, 0.008849, 0.010888], [6.736027, 4.029498, 1.923242], [4.065439, -1.348315, 1.887786], [4.05165, 1.33997, 1.926327], [6.735338, -1.38711, 1.929547], [4.012394, 6.720203, 1.936667], [8.034621, 5.372943, 3.745786], [5.38836, -0.028757, 3.751985], [8.068046, -2.690685, 3.963884], [5.395745, 5.406611, 3.74153], [2.737092, -0.016869, 3.748987], [5.653087, 0.865227, 13.496904], [5.086525, 4.573656, 13.493691], [1.852934, 0.317361, 13.503283], [4.034571, -1.316112, 13.753273], [8.891416, 5.122383, 13.493635], [4.8421, 6.489628, 11.679936], [6.976025, 4.879065, 11.678859], [3.765953, 0.560745, 11.678848], [5.896706, -1.049911, 11.677594], [8.057807, -2.652636, 11.640683], [4.025797, -1.307115, 9.76952], [8.846481, 5.135943, 9.767081], [5.640443, 0.824889, 9.766762], [5.098386, 4.621499, 9.76846], [1.894604, 0.307025, 9.769728], [5.897344, -1.044164, 7.854145], [5.370586, 2.726982, 7.89464], [4.839881, 6.492003, 7.857841], [6.975912, 4.887129, 7.85749], [3.765868, 0.566437, 7.858503], [5.084158, 4.57891, 6.037701], [1.855009, 0.321262, 6.036875], [4.013824, -1.295191, 5.813784], [8.891037, 5.130155, 6.0403], [5.653362, 0.872262, 6.032644]]}, "relaxed_by_dft_angstrom": {"symbols": ["Rh", "Rh", "Rh", "Rh", "Rh", "Rh", "Rh", "Rh", "Rh", "Rh", "Rh", "Rh", "Rh", "Rh", "Rh", "Rh", "Rh", "W", "Rh", "Rh", "Rh", "Rh", "Rh", "Rh", "Rh", "Rh", "Rh", "Rh", "Rh", "Rh", "Rh", "Rh", "Rh", "Rh", "Rh", "Rh", "Rh", "Rh", "Rh", "Rh", "Rh", "Rh", "Rh", "Rh", "Rh", "Rh", "Rh", "Rh", "Rh", "Rh", "Rh", "Rh", "Rh", "Rh", "Rh", "Rh", "Rh", "Rh", "Rh", "Rh", "Rh", "Rh", "Rh", "Rh", "Rh", "Rh", "Rh", "Rh", "Rh", "Rh", "Rh", "Rh", "Rh", "Rh", "Rh", "Rh", "Rh", "Rh", "Rh", "Rh", "Rh", "Rh", "Rh", "Rh", "Rh", "Rh", "Rh", "Rh", "Rh", "Rh", "Rh", "Rh", "Rh", "Rh", "Rh", "Rh", "Rh", "Rh", "Rh", "Rh"], "cell": [[8.060381, -2.686794, 0.0], [2.686794, 8.060381, 0.0], [0.0, 0.0, 19.503282]], "positions": [[8.093836, 2.678137, 15.78767], [2.661177, 2.678776, 15.780952], [2.696133, 5.34012, 15.781273], [8.068432, -2.682512, 15.542965], [8.074109, 0.027891, 15.789604], [9.425478, 4.030458, 17.599262], [4.057692, 4.002968, 17.590063], [6.711138, 1.338819, 17.592689], [1.348377, 1.348574, 17.596449], [1.355451, 4.031305, 17.643744], [0.001356, -0.020848, 0.023904], [8.056588, -0.018215, 0.016365], [8.071913, 2.707247, 0.027824], [2.703872, 2.662464, 0.012899], [2.693011, 5.387202, 0.025923], [1.335269, 1.312595, 1.927075], [1.346954, 4.042421, 1.888178], [9.437276, 4.015774, 1.988385], [4.024525, 4.008869, 1.929521], [6.722281, 1.367601, 1.922757], [2.657885, 2.663623, 3.743937], [2.695848, 5.317705, 3.765819], [5.374354, 2.698562, 3.992967], [8.074836, 0.013839, 3.733846], [8.08012, 2.650699, 3.744833], [2.964946, 6.239301, 13.500755], [7.772965, -0.799, 13.495878], [7.227219, 3.006017, 13.5024], [9.403016, 1.373598, 13.747303], [3.516993, 2.444553, 13.490012], [7.529136, 1.117549, 11.679205], [1.602259, 2.195139, 11.678411], [9.139344, 3.250564, 11.67724], [3.209959, 4.32902, 11.677645], [5.372107, 2.724491, 11.640813], [9.399384, 1.382613, 9.766775], [3.471432, 2.45163, 9.76629], [2.956065, 6.200729, 9.765617], [7.785257, -0.747858, 9.767656], [7.268295, 2.995729, 9.765485], [3.208676, 4.32756, 7.854975], [8.057159, -2.642181, 7.89103], [7.528643, 1.124558, 7.851499], [1.598643, 2.197965, 7.853739], [9.140402, 3.253741, 7.854275], [7.772884, -0.793787, 6.036625], [7.22579, 3.027159, 6.04033], [9.397742, 1.3725, 5.791782], [3.517147, 2.442739, 6.038378], [2.96424, 6.245774, 6.040419], [2.72654, -0.011805, 15.784152], [8.038368, 5.374756, 15.790265], [5.382867, -0.028128, 15.776996], [5.375978, 2.693552, 15.530754], [5.386685, 5.398972, 15.789123], [4.047587, 1.34059, 17.605692], [6.730553, -1.362393, 17.607939], [4.031456, 6.723883, 17.608752], [6.719255, 4.018476, 17.611085], [4.025396, -1.337444, 17.631395], [5.382572, 2.683078, 0.011306], [5.364585, 5.357052, 0.015573], [2.685074, -0.001522, 0.018309], [8.09375, 5.344946, 0.01528], [5.402695, 0.005078, 0.011339], [6.734544, 4.029382, 1.921711], [4.06723, -1.354686, 1.889354], [4.050862, 1.335562, 1.922988], [6.737086, -1.392657, 1.93052], [4.010089, 6.712722, 1.935681], [8.03522, 5.368517, 3.74415], [5.387142, -0.027587, 3.750228], [8.067063, -2.696717, 3.958568], [5.394643, 5.398503, 3.740305], [2.736313, -0.019727, 3.747408], [5.651562, 0.867162, 13.496618], [5.086891, 4.580709, 13.493288], [1.857045, 0.320773, 13.503533], [4.036714, -1.312663, 13.746106], [8.890272, 5.12574, 13.494669], [4.841696, 6.492796, 11.680307], [6.976213, 4.881962, 11.679503], [3.767055, 0.562986, 11.677343], [5.898112, -1.046392, 11.676131], [8.057533, -2.649817, 11.642943], [4.026298, -1.305992, 9.767354], [8.848125, 5.138974, 9.766719], [5.640256, 0.828185, 9.765903], [5.097903, 4.623332, 9.767804], [1.894043, 0.308779, 9.769011], [5.898141, -1.041507, 7.854711], [5.369473, 2.72827, 7.890613], [4.840279, 6.495343, 7.857485], [6.974872, 4.890291, 7.85913], [3.76619, 0.569871, 7.859362], [5.081659, 4.58373, 6.036866], [1.859166, 0.320464, 6.034717], [4.018508, -1.295292, 5.812483], [8.888844, 5.137006, 6.043052], [5.653976, 0.872796, 6.030898]]}}, {"cell": "Σ5(100) twist boundary with one W", "site": "in place of one Rh, 0.0 Å from site 1, with like sites only 2.46 Å apart, 10 neighbours at 2.44–2.76 Å and the next at 3.47", "energy_from_the_grain_eV": 0.098, "k_mesh": [4, 4, 2], "energy_eV": -645499.245171484, "stress_GPa": [[0.4553, -0.0118, -0.1593], [-0.0118, 0.4453, -0.0541], [-0.1593, -0.0541, -0.4888]], "total_site_moment_bohr_magnetons": 0.0, "start_made_by": "relaxation in the learned potential PET-OMat", "start_angstrom": {"symbols": ["Rh", "Rh", "Rh", "Rh", "Rh", "Rh", "Rh", "Rh", "Rh", "Rh", "Rh", "Rh", "Rh", "Rh", "Rh", "Rh", "Rh", "Rh", "Rh", "Rh", "Rh", "Rh", "Rh", "Rh", "Rh", "Rh", "Rh", "Rh", "Rh", "Rh", "Rh", "Rh", "Rh", "Rh", "Rh", "Rh", "Rh", "Rh", "Rh", "Rh", "Rh", "Rh", "Rh", "Rh", "Rh", "Rh", "Rh", "Rh", "Rh", "Rh", "Rh", "Rh", "Rh", "Rh", "Rh", "Rh", "Rh", "Rh", "Rh", "Rh", "Rh", "Rh", "Rh", "Rh", "Rh", "Rh", "Rh", "Rh", "Rh", "Rh", "Rh", "Rh", "Rh", "Rh", "W", "Rh", "Rh", "Rh", "Rh", "Rh", "Rh", "Rh", "Rh", "Rh", "Rh", "Rh", "Rh", "Rh", "Rh", "Rh", "Rh", "Rh", "Rh", "Rh", "Rh", "Rh", "Rh", "Rh", "Rh", "Rh"], "cell": [[8.060381, -2.686794, 0.0], [2.686794, 8.060381, 0.0], [0.0, 0.0, 19.503282]], "positions": [[8.091711, 2.694822, 15.781739], [2.65724, 2.701311, 15.781518], [2.680877, 5.360043, 15.784633], [8.058971, -2.67277, 15.531445], [8.065325, 0.04222, 15.787341], [9.415088, 4.048493, 17.603071], [4.0347, 4.030257, 17.598865], [6.713356, 1.365211, 17.602344], [1.33111, 1.351206, 17.605972], [1.343735, 4.040342, 17.637261], [0.00015, 0.009604, 0.012774], [8.032512, 0.014612, -0.001453], [8.049259, 2.710317, 0.013972], [2.699857, 2.686942, 0.009777], [2.684522, 5.376144, -0.009547], [1.338036, 1.345713, 1.931493], [1.352834, 4.042311, 1.88726], [9.41451, 4.047573, 1.922293], [4.031658, 4.032715, 1.931854], [6.70877, 1.359738, 1.93029], [2.646744, 2.683173, 3.761845], [2.680485, 5.373275, 3.75056], [5.366098, 2.666874, 4.003319], [8.080231, 0.043659, 3.752476], [8.088088, 2.693634, 3.738739], [2.976578, 6.225664, 13.498987], [7.78131, -0.813858, 13.497133], [7.230795, 2.9908, 13.498617], [9.406996, 1.36139, 13.751663], [3.523553, 2.4226, 13.496203], [7.536836, 1.102381, 11.68102], [1.608497, 2.178835, 11.67925], [9.14936, 3.230585, 11.681588], [3.219052, 4.310157, 11.681905], [5.378433, 2.707397, 11.6422], [9.409106, 1.366572, 9.771493], [3.480615, 2.43459, 9.769027], [2.963933, 6.183397, 9.769608], [7.79421, -0.768718, 9.769654], [7.279121, 2.977118, 9.771788], [3.222746, 4.314399, 7.860788], [8.050832, -2.667657, 7.900578], [7.539984, 1.101231, 7.857271], [1.608722, 2.191669, 7.866472], [9.149638, 3.234465, 7.852851], [7.783722, -0.811271, 6.040318], [7.232602, 2.989468, 6.032729], [9.417692, 1.362508, 5.787594], [3.53809, 2.421927, 6.048031], [2.982107, 6.224268, 6.039862], [2.717261, 0.007166, 15.786551], [8.025981, 5.388804, 15.786262], [5.369576, -0.020287, 15.782839], [5.375793, 2.695059, 15.534001], [5.376402, 5.41732, 15.783304], [4.043238, 1.359925, 17.605578], [6.720391, -1.34357, 17.603542], [4.02444, 6.740268, 17.606341], [6.70382, 4.037696, 17.601764], [4.029323, -1.33185, 17.645437], [5.384585, 2.717134, -0.005821], [5.354946, 5.373945, 0.013444], [2.672626, 0.026116, -0.001769], [8.086834, 5.359664, -0.001172], [5.385734, 0.026526, 0.012252], [6.697265, 4.032931, 1.921136], [4.021368, -1.327223, 1.881448], [4.02865, 1.347878, 1.93601], [6.719538, -1.342245, 1.922649], [4.036024, 6.764208, 1.94456], [8.018088, 5.383554, 3.745594], [5.347732, -0.026963, 3.75909], [8.11285, -2.666706, 3.995196], [5.37827, 5.437693, 3.760335], [2.720311, -0.004347, 3.745577], [5.660644, 0.850327, 13.497737], [5.094462, 4.55945, 13.4963], [1.858365, 0.304647, 13.499853], [4.032769, -1.326448, 13.751736], [8.897888, 5.109033, 13.499298], [4.851719, 6.475333, 11.680135], [6.986931, 4.865956, 11.678858], [3.773597, 0.54633, 11.679807], [5.905129, -1.063712, 11.681992], [8.066013, -2.667741, 11.642859], [4.035622, -1.322599, 9.767613], [8.85452, 5.121117, 9.77141], [5.653518, 0.807363, 9.772054], [5.108453, 4.604242, 9.771234], [1.902474, 0.291283, 9.766173], [5.907064, -1.065406, 7.853979], [5.384665, 2.705242, 7.902593], [4.853033, 6.473978, 7.863177], [6.989379, 4.859119, 7.862175], [3.772324, 0.547164, 7.866225], [5.100843, 4.556046, 6.04855], [1.879459, 0.307365, 6.022508], [4.019513, -1.316001, 5.766432], [8.898305, 5.111346, 6.029192], [5.663865, 0.850611, 6.046339]]}, "relaxed_by_dft_angstrom": {"symbols": ["Rh", "Rh", "Rh", "Rh", "Rh", "Rh", "Rh", "Rh", "Rh", "Rh", "Rh", "Rh", "Rh", "Rh", "Rh", "Rh", "Rh", "Rh", "Rh", "Rh", "Rh", "Rh", "Rh", "Rh", "Rh", "Rh", "Rh", "Rh", "Rh", "Rh", "Rh", "Rh", "Rh", "Rh", "Rh", "Rh", "Rh", "Rh", "Rh", "Rh", "Rh", "Rh", "Rh", "Rh", "Rh", "Rh", "Rh", "Rh", "Rh", "Rh", "Rh", "Rh", "Rh", "Rh", "Rh", "Rh", "Rh", "Rh", "Rh", "Rh", "Rh", "Rh", "Rh", "Rh", "Rh", "Rh", "Rh", "Rh", "Rh", "Rh", "Rh", "Rh", "Rh", "Rh", "W", "Rh", "Rh", "Rh", "Rh", "Rh", "Rh", "Rh", "Rh", "Rh", "Rh", "Rh", "Rh", "Rh", "Rh", "Rh", "Rh", "Rh", "Rh", "Rh", "Rh", "Rh", "Rh", "Rh", "Rh", "Rh"], "cell": [[8.060381, -2.686794, 0.0], [2.686794, 8.060381, 0.0], [0.0, 0.0, 19.503282]], "positions": [[8.087033, 2.696603, 15.781004], [2.654387, 2.698972, 15.781572], [2.678523, 5.35821, 15.784787], [8.056292, -2.671982, 15.538256], [8.055713, 0.040266, 15.788335], [9.414281, 4.045588, 17.59956], [4.030075, 4.029083, 17.599751], [6.705029, 1.369231, 17.599712], [1.326957, 1.350396, 17.606963], [1.333818, 4.036618, 17.632876], [-0.002636, 0.009038, 0.013331], [8.025805, 0.016629, -0.001928], [8.045478, 2.7101, 0.013635], [2.693205, 2.683995, 0.012804], [2.679113, 5.372623, -0.011315], [1.33319, 1.345133, 1.930876], [1.349647, 4.039127, 1.889944], [9.412029, 4.047357, 1.924891], [4.026412, 4.02992, 1.931509], [6.705571, 1.362949, 1.930318], [2.651357, 2.680559, 3.761545], [2.678961, 5.378751, 3.750863], [5.359202, 2.650576, 3.991462], [8.08015, 0.038222, 3.752364], [8.085527, 2.693289, 3.739363], [2.97833, 6.225167, 13.500719], [7.786248, -0.812007, 13.495124], [7.236042, 2.990933, 13.496086], [9.408634, 1.361376, 13.747428], [3.525479, 2.424355, 13.496888], [7.541469, 1.10235, 11.682375], [1.612568, 2.17881, 11.678717], [9.153112, 3.23034, 11.679746], [3.223277, 4.311074, 11.68026], [5.381587, 2.707184, 11.643529], [9.413462, 1.36685, 9.769492], [3.484392, 2.433652, 9.7695], [2.96734, 6.185431, 9.768244], [7.798723, -0.768875, 9.76774], [7.28403, 2.977014, 9.771274], [3.230098, 4.315254, 7.861838], [8.0573, -2.666104, 7.893145], [7.543241, 1.103819, 7.856357], [1.610218, 2.194057, 7.865262], [9.154476, 3.235529, 7.849107], [7.787355, -0.805353, 6.042053], [7.235446, 2.991463, 6.030953], [9.421173, 1.361701, 5.789915], [3.539075, 2.428547, 6.054199], [2.989221, 6.222289, 6.040357], [2.711542, 0.007644, 15.789157], [8.026076, 5.391588, 15.785544], [5.365589, -0.016807, 15.786416], [5.372877, 2.697958, 15.540805], [5.37374, 5.417593, 15.784072], [4.037675, 1.360987, 17.60878], [6.715962, -1.343088, 17.605764], [4.021661, 6.738872, 17.609764], [6.70325, 4.041802, 17.600084], [4.025607, -1.330043, 17.646983], [5.380563, 2.71761, -0.003386], [5.352075, 5.373198, 0.015434], [2.670969, 0.026549, 0.005957], [8.084004, 5.357003, -0.001218], [5.380379, 0.026915, 0.017501], [6.694223, 4.036939, 1.923861], [4.01564, -1.329907, 1.88533], [4.028513, 1.346958, 1.945253], [6.714166, -1.344153, 1.919731], [4.02531, 6.761115, 1.940525], [8.001278, 5.385798, 3.752672], [5.346522, -0.030004, 3.757205], [8.113768, -2.665114, 3.988652], [5.367664, 5.441926, 3.762556], [2.697271, -0.011211, 3.735613], [5.664845, 0.849643, 13.499575], [5.098698, 4.561149, 13.495511], [1.863666, 0.303743, 13.49979], [4.035842, -1.327192, 13.748806], [8.900224, 5.109235, 13.499859], [4.853763, 6.475292, 11.678519], [6.98946, 4.866198, 11.677454], [3.776732, 0.54634, 11.680104], [5.908798, -1.062783, 11.681276], [8.068774, -2.667478, 11.64426], [4.040482, -1.322277, 9.768207], [8.857806, 5.120778, 9.770425], [5.65844, 0.806465, 9.772357], [5.112486, 4.603025, 9.77011], [1.905391, 0.291797, 9.765078], [5.912772, -1.068641, 7.854047], [5.389154, 2.705365, 7.90267], [4.860091, 6.477784, 7.859389], [6.990942, 4.860917, 7.859847], [3.78024, 0.548338, 7.865112], [5.104788, 4.552953, 6.047784], [1.90402, 0.306154, 6.019002], [4.023128, -1.316337, 5.776852], [8.908835, 5.115449, 6.02284], [5.668874, 0.851921, 6.044137]]}}, {"cell": "Σ5(100) twist boundary with one W", "site": "in place of one Rh, 0.0 Å from site 4, 12 neighbours at 2.66–2.67 Å and the next at 3.78", "energy_from_the_grain_eV": 0.215, "k_mesh": [4, 4, 2], "energy_eV": -645499.1274349417, "stress_GPa": [[0.4439, 0.0, -0.0], [0.0, 0.4439, -0.0], [-0.0, -0.0, -0.6154]], "total_site_moment_bohr_magnetons": 0.0, "start_made_by": "relaxation in the learned potential PET-OMat", "start_angstrom": {"symbols": ["Rh", "Rh", "Rh", "Rh", "Rh", "Rh", "Rh", "Rh", "Rh", "Rh", "Rh", "Rh", "Rh", "Rh", "Rh", "Rh", "Rh", "Rh", "Rh", "Rh", "Rh", "Rh", "Rh", "Rh", "Rh", "Rh", "Rh", "Rh", "Rh", "Rh", "Rh", "Rh", "Rh", "Rh", "Rh", "Rh", "Rh", "Rh", "Rh", "Rh", "Rh", "Rh", "Rh", "Rh", "Rh", "Rh", "Rh", "Rh", "Rh", "Rh", "Rh", "Rh", "Rh", "Rh", "Rh", "Rh", "Rh", "Rh", "Rh", "Rh", "W", "Rh", "Rh", "Rh", "Rh", "Rh", "Rh", "Rh", "Rh", "Rh", "Rh", "Rh", "Rh", "Rh", "Rh", "Rh", "Rh", "Rh", "Rh", "Rh", "Rh", "Rh", "Rh", "Rh", "Rh", "Rh", "Rh", "Rh", "Rh", "Rh", "Rh", "Rh", "Rh", "Rh", "Rh", "Rh", "Rh", "Rh", "Rh", "Rh"], "cell": [[8.060381, -2.686794, 0.0], [2.686794, 8.060381, 0.0], [0.0, 0.0, 19.503282]], "positions": [[8.090428, 2.698445, 15.786454], [2.662476, 2.706147, 15.786454], [2.674493, 5.370721, 15.772666], [8.063246, -2.671292, 15.52416], [8.078411, 0.03387, 15.772666], [9.419617, 4.045599, 17.602541], [4.047767, 4.023356, 17.61215], [6.705138, 1.381235, 17.61215], [1.333288, 1.358992, 17.602541], [1.346262, 4.045693, 17.641311], [0.002865, 0.015502, 0.015311], [8.031397, 0.000943, 0.015311], [8.040141, 2.711599, 0.015311], [2.712763, 2.692992, 0.015311], [2.721507, 5.403648, 0.015311], [1.333288, 1.358992, 1.931365], [1.346262, 4.045693, 1.892593], [9.419617, 4.045599, 1.931365], [4.047767, 4.023356, 1.921755], [6.705138, 1.381235, 1.921755], [2.662476, 2.706147, 3.74745], [2.674493, 5.370721, 3.761238], [5.376452, 2.702296, 4.010978], [8.078411, 0.03387, 3.761238], [8.090428, 2.698445, 3.74745], [2.972174, 6.22168, 13.4903], [7.780729, -0.817089, 13.4903], [7.231707, 2.988368, 13.498658], [9.406643, 1.358899, 13.746622], [3.521197, 2.416223, 13.498658], [7.536615, 1.099222, 11.677906], [1.609318, 2.173879, 11.676571], [9.143586, 3.230712, 11.676571], [3.21629, 4.30537, 11.677906], [5.376452, 2.702296, 11.641917], [9.406643, 1.358899, 9.766952], [3.479543, 2.430223, 9.766952], [2.961545, 6.175812, 9.766952], [7.791358, -0.77122, 9.766952], [7.273361, 2.974368, 9.766952], [3.21629, 4.30537, 7.855999], [8.063246, -2.671292, 7.899463], [7.536615, 1.099222, 7.855999], [1.609318, 2.173879, 7.857334], [9.143586, 3.230712, 7.857334], [7.780729, -0.817089, 6.043604], [7.231707, 2.988368, 6.035247], [9.406643, 1.358899, 5.787283], [3.521197, 2.416223, 6.035247], [2.972174, 6.22168, 6.043604], [2.708027, 0.000336, 15.772666], [8.044876, 5.404255, 15.772666], [5.372601, -0.01168, 15.786454], [5.376452, 2.702296, 15.522927], [5.380304, 5.416272, 15.786454], [4.055392, 1.37361, 17.61215], [6.719756, -1.340868, 17.602541], [4.033147, 6.745459, 17.602541], [6.697511, 4.030981, 17.61215], [4.033055, -1.327895, 17.641311], [5.376452, 2.702296, 0.015311], [5.367149, 5.365985, 0.015311], [2.6751, 0.04735, 0.015311], [8.077805, 5.357241, 0.015311], [5.385755, 0.038607, 0.015311], [6.697511, 4.030981, 1.921755], [4.033055, -1.327895, 1.892593], [4.055392, 1.37361, 1.921755], [6.719756, -1.340868, 1.931365], [4.033147, 6.745459, 1.931365], [8.044876, 5.404255, 3.761238], [5.372601, -0.01168, 3.74745], [8.063246, -2.671292, 4.009745], [5.380304, 5.416272, 3.74745], [2.708027, 0.000336, 3.761238], [5.662524, 0.847041, 13.498658], [5.090381, 4.55755, 13.498658], [1.857068, 0.298018, 13.4903], [4.033055, -1.327895, 13.746622], [8.895837, 5.106573, 13.4903], [4.848035, 6.469429, 11.676571], [6.979527, 4.862457, 11.677906], [3.773378, 0.542134, 11.677906], [5.904869, -1.064838, 11.676571], [8.063246, -2.671292, 11.634441], [4.033055, -1.327895, 9.766952], [8.849968, 5.117202, 9.766952], [5.648525, 0.805387, 9.766952], [5.10438, 4.599204, 9.766952], [1.902936, 0.287389, 9.766952], [5.904869, -1.064838, 7.857334], [5.376452, 2.702296, 7.891987], [4.848035, 6.469429, 7.857334], [6.979527, 4.862457, 7.855999], [3.773378, 0.542134, 7.855999], [5.090381, 4.55755, 6.035247], [1.857068, 0.298018, 6.043604], [4.033055, -1.327895, 5.787283], [8.895837, 5.106573, 6.043604], [5.662524, 0.847041, 6.035247]]}, "relaxed_by_dft_angstrom": {"symbols": ["Rh", "Rh", "Rh", "Rh", "Rh", "Rh", "Rh", "Rh", "Rh", "Rh", "Rh", "Rh", "Rh", "Rh", "Rh", "Rh", "Rh", "Rh", "Rh", "Rh", "Rh", "Rh", "Rh", "Rh", "Rh", "Rh", "Rh", "Rh", "Rh", "Rh", "Rh", "Rh", "Rh", "Rh", "Rh", "Rh", "Rh", "Rh", "Rh", "Rh", "Rh", "Rh", "Rh", "Rh", "Rh", "Rh", "Rh", "Rh", "Rh", "Rh", "Rh", "Rh", "Rh", "Rh", "Rh", "Rh", "Rh", "Rh", "Rh", "Rh", "W", "Rh", "Rh", "Rh", "Rh", "Rh", "Rh", "Rh", "Rh", "Rh", "Rh", "Rh", "Rh", "Rh", "Rh", "Rh", "Rh", "Rh", "Rh", "Rh", "Rh", "Rh", "Rh", "Rh", "Rh", "Rh", "Rh", "Rh", "Rh", "Rh", "Rh", "Rh", "Rh", "Rh", "Rh", "Rh", "Rh", "Rh", "Rh", "Rh"], "cell": [[8.060381, -2.686794, 0.0], [2.686794, 8.060381, 0.0], [0.0, 0.0, 19.503282]], "positions": [[8.092374, 2.698519, 15.788454], [2.660531, 2.706072, 15.788454], [2.673282, 5.369328, 15.770539], [8.063246, -2.671292, 15.52797], [8.079622, 0.035263, 15.770539], [9.42278, 4.042977, 17.60466], [4.052308, 4.024023, 17.612162], [6.700596, 1.380568, 17.612162], [1.330125, 1.361614, 17.60466], [1.346262, 4.045693, 17.644526], [0.002865, 0.015502, 0.015311], [8.024465, 0.005476, 0.015311], [8.037944, 2.705824, 0.015311], [2.71496, 2.698767, 0.015311], [2.72844, 5.399115, 0.015311], [1.330125, 1.361614, 1.929245], [1.346262, 4.045693, 1.889379], [9.42278, 4.042977, 1.929245], [4.052308, 4.024023, 1.921743], [6.700596, 1.380568, 1.921743], [2.660531, 2.706072, 3.74545], [2.673282, 5.369328, 3.763366], [5.376452, 2.702296, 4.002242], [8.079622, 0.035263, 3.763366], [8.092374, 2.698519, 3.74545], [2.972001, 6.221378, 13.489398], [7.780904, -0.816787, 13.489398], [7.233385, 2.987282, 13.500446], [9.406643, 1.358899, 13.742093], [3.519519, 2.417309, 13.500446], [7.535989, 1.099447, 11.678149], [1.609183, 2.173073, 11.677032], [9.143721, 3.231518, 11.677032], [3.216915, 4.305145, 11.678149], [5.376452, 2.702296, 11.644468], [9.406643, 1.358899, 9.766952], [3.480536, 2.429986, 9.766952], [2.962488, 6.175187, 9.766952], [7.790416, -0.770596, 9.766952], [7.272368, 2.974605, 9.766952], [3.216915, 4.305145, 7.855756], [8.063246, -2.671292, 7.900917], [7.535989, 1.099447, 7.855756], [1.609183, 2.173073, 7.856873], [9.143721, 3.231518, 7.856873], [7.780904, -0.816787, 6.044507], [7.233385, 2.987282, 6.033459], [9.406643, 1.358899, 5.791811], [3.519519, 2.417309, 6.033459], [2.972001, 6.221378, 6.044507], [2.70942, -0.000875, 15.770539], [8.043485, 5.405466, 15.770539], [5.372676, -0.013626, 15.788454], [5.376452, 2.702296, 15.531662], [5.380229, 5.418217, 15.788454], [4.054725, 1.378152, 17.612162], [6.717134, -1.344032, 17.60466], [4.03577, 6.748623, 17.60466], [6.698179, 4.026439, 17.612162], [4.033055, -1.327895, 17.644526], [5.376452, 2.702296, 0.015311], [5.372923, 5.363788, 0.015311], [2.679632, 0.054283, 0.015311], [8.073272, 5.350308, 0.015311], [5.379981, 0.040804, 0.015311], [6.698179, 4.026439, 1.921743], [4.033055, -1.327895, 1.889379], [4.054725, 1.378152, 1.921743], [6.717134, -1.344032, 1.929245], [4.03577, 6.748623, 1.929245], [8.043485, 5.405466, 3.763366], [5.372676, -0.013626, 3.74545], [8.063246, -2.671292, 4.005934], [5.380229, 5.418217, 3.74545], [2.70942, -0.000875, 3.763366], [5.661439, 0.845362, 13.500446], [5.091465, 4.559229, 13.500446], [1.85737, 0.297844, 13.489398], [4.033055, -1.327895, 13.742093], [8.895535, 5.106747, 13.489398], [4.847229, 6.469565, 11.677032], [6.979301, 4.861832, 11.678149], [3.773603, 0.542759, 11.678149], [5.905675, -1.064973, 11.677032], [8.063246, -2.671292, 11.632988], [4.033055, -1.327895, 9.766952], [8.849344, 5.11626, 9.766952], [5.648762, 0.80638, 9.766952], [5.104143, 4.598211, 9.766952], [1.90356, 0.288332, 9.766952], [5.905675, -1.064973, 7.856873], [5.376452, 2.702296, 7.889437], [4.847229, 6.469565, 7.856873], [6.979301, 4.861832, 7.855756], [3.773603, 0.542759, 7.855756], [5.091465, 4.559229, 6.033459], [1.85737, 0.297844, 6.044507], [4.033055, -1.327895, 5.791811], [8.895535, 5.106747, 6.044507], [5.661439, 0.845362, 6.033459]]}}], "run_times": ["r²SCAN equation of state in the DFT code (1 atoms): 7 s on 16 vCPUs (AMD EPYC).", "vibrations with the learned potential PET-OMat (108 atoms): 112 s on 16 vCPUs (AMD EPYC).", "search for sites, and vibrations, with the learned potential PET-OMat, 4 runs (88 to 108 atoms): 74 to 170 s each on 16 vCPUs (AMD EPYC).", "r²SCAN relaxation, 14 runs (88 to 108 atoms): 40 to 681 s each on 16 vCPUs (AMD EPYC, Intel Xeon).", "search for the boundary's structure with the learned potential PET-OMat, 3 runs (88 to 100 atoms): 59 to 96 s each on 16 vCPUs (AMD EPYC)."]}